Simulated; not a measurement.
{"material": "Mn in Mo at 800 K", "family": "solutes at the grain boundaries of liners, plugs and other chip metals", "design": {"metal": "Mo", "solute": "Mn", "kelvin": 800}, "subject": "A solute's segregation to high-angle grain boundaries of a metal", "method": "The DFT code: r²SCAN with PAW at 420 eV and Gaussian smearing of 0.2 eV, extrapolated to none, with spin where the host is Co, and a starting spin on solutes that may keep one. One solute lies in a crystal of 96 to 128 atoms, or at one of three high-angle boundaries in a periodic bicrystal of 80 to 112. The learned potential PET-OMat (or PET-MAD, for Ti, and for O and F in Co, Mo and W) picks up to four sites at each, and DFT relaxes them. The boundaries' widths, the harmonic vibrations and the thermal expansion come from such a potential. White and Coghlan's isotherm combines the sites. Each energy is corrected, from DFT's stress, for the strain that the cell would release if the grain could swell or the boundary widen. The boundary's stiffness is the potential's.", "check_against_measurements": {"summary": "No usable free energy of one solute was found measured in any of these metals, so the checks are on others. On fourteen pairs in Cu, Ni, Al, Pt and Nb, the change between two solutes was 0.28 eV off, against 0.46 for predicting no change, and on ten in Fe it was 0.55 against 0.35, mostly since P and S were 1.1 and 0.7 eV too strong, with nearly every large change in the right direction. The measured values were about 0.6 of ours, so the error grows with the strength. Four pairs in hcp metals were checked, which is too few for a verdict. Ca and Y in Mg (−0.37 and −0.25 eV) were near the −0.32 and −0.27 that we derived from single boundaries' profiles (Mouhib 2024, whose own value from the peak is about −0.16, and Robson 2016). Co and Cr in Zr were too strong by 1.2 and 0.5 eV, against tracer diffusion's −0.07 and 0 (Corvalán Moya 2007), and the cause is unchecked. In an as-grown Ru film, which needn't be at equilibrium, one impurity that segregates in our calculation wasn't enriched at the boundaries (Wang and co-workers). Nothing checks the deepest site or the added volume, and the clean boundaries' energies, which the reports print, failed a check against hot metals, by threefold in W and Mo.", "properties": {"free energy of segregation to the boundaries": {"bar": "unchecked", "least_change_taken_as_resolved": "0.7 eV"}}, "failed": {"a clean boundary's energy": "an error in a change of 0.60 in the logarithm, against a bar of 0.30 and 0.50 for predicting no change"}}, "limits": "Three ordered boundaries stand for a polycrystal's. The sites fill independently, so solutes neither attract nor repel one another, beyond their own images 5 to 10 Å away. Whether the solute would dissolve or precipitate isn't tested. A site is set aside if the boundary rebuilds around it and stays so without the solute. In the small cell one grain can slide about 1 Å towards a solute. Such sites are kept, and their number is rough. A solute with no preference comes out near −0.05 eV, since the sites that are counted can make several monolayers. The boundaries in Ti, hcp Co and Au include twins or other boundaries of low energy, since some that are more general rebuild in the potential. r²SCAN in the DFT code gives hcp Co a fault of −75 mJ/m², against a measured 27 (Korner 1983), and magnetises Pd, which is held nonmagnetic here. The causes are unchecked. A solute with spin starts from one state in each cell, and no lower one is sought. In test cells of non-magnetic metals, of which only Cu's had a grain boundary, other starts lowered none by more than 0.13 eV, except Co in Au (0.7 eV). At the twist boundaries of Ti and hcp Co, the k-mesh lacks some of the cell's symmetry along its long axis, which the DFT code may warn of. The effect wasn't measured.", "values": [{"property": "volume that one dissolved atom adds", "value": -1.767, "unit": "Å³"}, {"property": "free energy of segregation to the boundaries", "value": -0.36, "unit": "eV"}, {"property": "segregation energy at the deepest site that was calculated", "value": -0.628, "unit": "eV"}], "free_energy_of_segregation_eV_by_kelvin": {"400": -0.447, "500": -0.422, "600": -0.399, "700": -0.379, "800": -0.36, "900": -0.344}, "report": "Mo is bcc here, with a = 3.151 Å and a bulk modulus of 271 GPa.\nIn the grain, Mn (in place of one Mo, 14 neighbours at 2.75–3.11 Å and the next at 4.46, +3.5 µB) changes the volume by -1.77 Å³, or -11% of one Mo atom's. The learned potential PET-OMat relaxed that cell, and r²SCAN relaxed it further.\nThe energy to move one Mn from the grain to each site, without vibrations, so that a negative one attracts it. The learned potential PET-OMat picked and first relaxed these sites, and r²SCAN in the DFT code relaxed them further wherever its forces asked for that. A site's number names a place in that clean boundary, and is the same for every solute in this metal. Its count can take in other sites that are nearly alike.\n  Σ3(111) tilt, clean 2.05 J/m² at 0 K:\n    -0.55 eV, counted as 11.6 sites/nm² (in place of one Mo, 0.1 Å from site 1, with like sites only 2.45 Å apart, 11 neighbours at 2.40–2.99 Å and the next at 4.04, +2.3 µB)\n    -0.39 eV, counted as 5.8 sites/nm² (interstitial, 11 neighbours at 2.23–2.90 Å and the next at 3.88, +1.6 µB)\n  Σ5(310) tilt, clean 1.83 J/m² at 0 K:\n    -0.24 eV, counted as 12.7 sites/nm² (in place of one Mo, 0.1 Å from site 2, with like sites only 2.54 Å apart, 13 neighbours at 2.53–3.38 Å and the next at 4.00, +3.2 µB)\n    -0.04 eV, counted as 12.7 sites/nm² (in place of one Mo, 0.1 Å from site 3, 13 neighbours at 2.67–3.16 Å and the next at 4.04, +3.3 µB)\n    +0.14 eV, counted as 12.7 sites/nm² (in place of one Mo, 0.0 Å from site 4, 14 neighbours at 2.67–3.31 Å and the next at 4.32, +3.3 µB)\n    +0.69 eV, counted as 6.4 sites/nm² (interstitial, 9 neighbours at 2.25–2.86 Å and the next at 3.73)\n  Σ5(210) tilt, clean 2.24 J/m² at 0 K:\n    -0.63 eV, counted as 4.5 sites/nm² (in place of one Mo, 0.1 Å from site 1, 12 neighbours at 2.49–3.16 Å and the next at 4.13, +3.0 µB)\n    -0.43 eV, counted as 4.5 sites/nm² (in place of one Mo, 0.1 Å from site 4, 12 neighbours at 2.49–3.20 Å and the next at 3.75, +3.3 µB)\n    -0.39 eV, counted as 4.5 sites/nm² (in place of one Mo, 0.1 Å from site 3, 12 neighbours at 2.50–3.23 Å and the next at 3.75, +3.3 µB)\n    Sites set aside, since the metal stayed rebuilt in the potential once the solute was gone: 1.\nTo the three boundaries together, at 800 K and a quarter of a monolayer, the free energy of segregation is -0.36 eV. It would be -0.48 without the vibrations and thermal expansion, which are the learned potential's, on the structures that it relaxed.\nThe isotherm gives every solute a lone atom's energy, even on neighbouring sites. If only every second one could fill where like sites are marked as close, and no site but those listed, the free energy would be -0.33 eV.", "cells": [{"cell": "clean grain", "k_mesh": [6, 6, 6], "energy_eV": -635852.1504372944, "stress_GPa": [[0.0661, 0.0, -0.0], [0.0, 0.0661, 0.0], [-0.0, 0.0, 0.0661]], "total_site_moment_bohr_magnetons": 0.0, "start_made_by": "the ideal lattice", "start_angstrom": {"symbols": ["Mo", "Mo", "Mo", "Mo", "Mo", "Mo", "Mo", "Mo", "Mo", "Mo", "Mo", "Mo", "Mo", "Mo", "Mo", "Mo", "Mo", "Mo", "Mo", "Mo", "Mo", "Mo", "Mo", "Mo", "Mo", "Mo", "Mo", "Mo", "Mo", "Mo", "Mo", "Mo", "Mo", "Mo", "Mo", "Mo", "Mo", "Mo", "Mo", "Mo", "Mo", "Mo", "Mo", "Mo", "Mo", "Mo", "Mo", "Mo", "Mo", "Mo", "Mo", "Mo", "Mo", "Mo", "Mo", "Mo", "Mo", "Mo", "Mo", "Mo", "Mo", "Mo", "Mo", "Mo", "Mo", "Mo", "Mo", "Mo", "Mo", "Mo", "Mo", "Mo", "Mo", "Mo", "Mo", "Mo", "Mo", "Mo", "Mo", "Mo", "Mo", "Mo", "Mo", "Mo", "Mo", "Mo", "Mo", "Mo", "Mo", "Mo", "Mo", "Mo", "Mo", "Mo", "Mo", "Mo", "Mo", "Mo", "Mo", "Mo", "Mo", "Mo", "Mo", "Mo", "Mo", "Mo", "Mo", "Mo", "Mo", "Mo", "Mo", "Mo", "Mo", "Mo", "Mo", "Mo", "Mo", "Mo", "Mo", "Mo", "Mo", "Mo", "Mo", "Mo", "Mo", "Mo", "Mo", "Mo"], "cell": [[12.6044, 0.0, 0.0], [0.0, 12.6044, 0.0], [0.0, 0.0, 12.6044]], "positions": [[0.0, 0.0, 0.0], [1.57555, 1.57555, 1.57555], [0.0, 0.0, 3.1511], [1.57555, 1.57555, 4.72665], [0.0, 0.0, 6.3022], [1.57555, 1.57555, 7.87775], [0.0, 0.0, 9.4533], [1.57555, 1.57555, 11.02885], [0.0, 3.1511, 0.0], [1.57555, 4.72665, 1.57555], [0.0, 3.1511, 3.1511], [1.57555, 4.72665, 4.72665], [0.0, 3.1511, 6.3022], [1.57555, 4.72665, 7.87775], [0.0, 3.1511, 9.4533], [1.57555, 4.72665, 11.02885], [0.0, 6.3022, 0.0], [1.57555, 7.87775, 1.57555], [0.0, 6.3022, 3.1511], [1.57555, 7.87775, 4.72665], [0.0, 6.3022, 6.3022], [1.57555, 7.87775, 7.87775], [0.0, 6.3022, 9.4533], [1.57555, 7.87775, 11.02885], [0.0, 9.4533, 0.0], [1.57555, 11.02885, 1.57555], [0.0, 9.4533, 3.1511], [1.57555, 11.02885, 4.72665], [0.0, 9.4533, 6.3022], [1.57555, 11.02885, 7.87775], [0.0, 9.4533, 9.4533], [1.57555, 11.02885, 11.02885], [3.1511, 0.0, 0.0], [4.72665, 1.57555, 1.57555], [3.1511, 0.0, 3.1511], [4.72665, 1.57555, 4.72665], [3.1511, 0.0, 6.3022], [4.72665, 1.57555, 7.87775], [3.1511, 0.0, 9.4533], [4.72665, 1.57555, 11.02885], [3.1511, 3.1511, 0.0], [4.72665, 4.72665, 1.57555], [3.1511, 3.1511, 3.1511], [4.72665, 4.72665, 4.72665], [3.1511, 3.1511, 6.3022], [4.72665, 4.72665, 7.87775], [3.1511, 3.1511, 9.4533], [4.72665, 4.72665, 11.02885], [3.1511, 6.3022, 0.0], [4.72665, 7.87775, 1.57555], [3.1511, 6.3022, 3.1511], [4.72665, 7.87775, 4.72665], [3.1511, 6.3022, 6.3022], [4.72665, 7.87775, 7.87775], [3.1511, 6.3022, 9.4533], [4.72665, 7.87775, 11.02885], [3.1511, 9.4533, 0.0], [4.72665, 11.02885, 1.57555], [3.1511, 9.4533, 3.1511], [4.72665, 11.02885, 4.72665], [3.1511, 9.4533, 6.3022], [4.72665, 11.02885, 7.87775], [3.1511, 9.4533, 9.4533], [4.72665, 11.02885, 11.02885], [6.3022, 0.0, 0.0], [7.87775, 1.57555, 1.57555], [6.3022, 0.0, 3.1511], [7.87775, 1.57555, 4.72665], [6.3022, 0.0, 6.3022], [7.87775, 1.57555, 7.87775], [6.3022, 0.0, 9.4533], [7.87775, 1.57555, 11.02885], [6.3022, 3.1511, 0.0], [7.87775, 4.72665, 1.57555], [6.3022, 3.1511, 3.1511], [7.87775, 4.72665, 4.72665], [6.3022, 3.1511, 6.3022], [7.87775, 4.72665, 7.87775], [6.3022, 3.1511, 9.4533], [7.87775, 4.72665, 11.02885], [6.3022, 6.3022, 0.0], [7.87775, 7.87775, 1.57555], [6.3022, 6.3022, 3.1511], [7.87775, 7.87775, 4.72665], [6.3022, 6.3022, 6.3022], [7.87775, 7.87775, 7.87775], [6.3022, 6.3022, 9.4533], [7.87775, 7.87775, 11.02885], [6.3022, 9.4533, 0.0], [7.87775, 11.02885, 1.57555], [6.3022, 9.4533, 3.1511], [7.87775, 11.02885, 4.72665], [6.3022, 9.4533, 6.3022], [7.87775, 11.02885, 7.87775], [6.3022, 9.4533, 9.4533], [7.87775, 11.02885, 11.02885], [9.4533, 0.0, 0.0], [11.02885, 1.57555, 1.57555], [9.4533, 0.0, 3.1511], [11.02885, 1.57555, 4.72665], [9.4533, 0.0, 6.3022], [11.02885, 1.57555, 7.87775], [9.4533, 0.0, 9.4533], [11.02885, 1.57555, 11.02885], [9.4533, 3.1511, 0.0], [11.02885, 4.72665, 1.57555], [9.4533, 3.1511, 3.1511], [11.02885, 4.72665, 4.72665], [9.4533, 3.1511, 6.3022], [11.02885, 4.72665, 7.87775], [9.4533, 3.1511, 9.4533], [11.02885, 4.72665, 11.02885], [9.4533, 6.3022, 0.0], [11.02885, 7.87775, 1.57555], [9.4533, 6.3022, 3.1511], [11.02885, 7.87775, 4.72665], [9.4533, 6.3022, 6.3022], [11.02885, 7.87775, 7.87775], [9.4533, 6.3022, 9.4533], [11.02885, 7.87775, 11.02885], [9.4533, 9.4533, 0.0], [11.02885, 11.02885, 1.57555], [9.4533, 9.4533, 3.1511], [11.02885, 11.02885, 4.72665], [9.4533, 9.4533, 6.3022], [11.02885, 11.02885, 7.87775], [9.4533, 9.4533, 9.4533], [11.02885, 11.02885, 11.02885]]}, "relaxed_by_dft_angstrom": {"symbols": ["Mo", "Mo", "Mo", "Mo", "Mo", "Mo", "Mo", "Mo", "Mo", "Mo", "Mo", "Mo", "Mo", "Mo", "Mo", "Mo", "Mo", "Mo", "Mo", "Mo", "Mo", "Mo", "Mo", "Mo", "Mo", "Mo", "Mo", "Mo", "Mo", "Mo", "Mo", "Mo", "Mo", "Mo", "Mo", "Mo", "Mo", "Mo", "Mo", "Mo", "Mo", "Mo", "Mo", "Mo", "Mo", "Mo", "Mo", "Mo", "Mo", "Mo", "Mo", "Mo", "Mo", "Mo", "Mo", "Mo", "Mo", "Mo", "Mo", "Mo", "Mo", "Mo", "Mo", "Mo", "Mo", "Mo", "Mo", "Mo", "Mo", "Mo", "Mo", "Mo", "Mo", "Mo", "Mo", "Mo", "Mo", "Mo", "Mo", "Mo", "Mo", "Mo", "Mo", "Mo", "Mo", "Mo", "Mo", "Mo", "Mo", "Mo", "Mo", "Mo", "Mo", "Mo", "Mo", "Mo", "Mo", "Mo", "Mo", "Mo", "Mo", "Mo", "Mo", "Mo", "Mo", "Mo", "Mo", "Mo", "Mo", "Mo", "Mo", "Mo", "Mo", "Mo", "Mo", "Mo", "Mo", "Mo", "Mo", "Mo", "Mo", "Mo", "Mo", "Mo", "Mo", "Mo", "Mo", "Mo"], "cell": [[12.6044, 0.0, 0.0], [0.0, 12.6044, 0.0], [0.0, 0.0, 12.6044]], "positions": [[0.0, 0.0, 0.0], [1.57555, 1.57555, 1.57555], [0.0, 0.0, 3.1511], [1.57555, 1.57555, 4.72665], [0.0, 0.0, 6.3022], [1.57555, 1.57555, 7.87775], [0.0, 0.0, 9.4533], [1.57555, 1.57555, 11.02885], [0.0, 3.1511, 0.0], [1.57555, 4.72665, 1.57555], [0.0, 3.1511, 3.1511], [1.57555, 4.72665, 4.72665], [0.0, 3.1511, 6.3022], [1.57555, 4.72665, 7.87775], [0.0, 3.1511, 9.4533], [1.57555, 4.72665, 11.02885], [0.0, 6.3022, 0.0], [1.57555, 7.87775, 1.57555], [0.0, 6.3022, 3.1511], [1.57555, 7.87775, 4.72665], [0.0, 6.3022, 6.3022], [1.57555, 7.87775, 7.87775], [0.0, 6.3022, 9.4533], [1.57555, 7.87775, 11.02885], [0.0, 9.4533, 0.0], [1.57555, 11.02885, 1.57555], [0.0, 9.4533, 3.1511], [1.57555, 11.02885, 4.72665], [0.0, 9.4533, 6.3022], [1.57555, 11.02885, 7.87775], [0.0, 9.4533, 9.4533], [1.57555, 11.02885, 11.02885], [3.1511, 0.0, 0.0], [4.72665, 1.57555, 1.57555], [3.1511, 0.0, 3.1511], [4.72665, 1.57555, 4.72665], [3.1511, 0.0, 6.3022], [4.72665, 1.57555, 7.87775], [3.1511, 0.0, 9.4533], [4.72665, 1.57555, 11.02885], [3.1511, 3.1511, 0.0], [4.72665, 4.72665, 1.57555], [3.1511, 3.1511, 3.1511], [4.72665, 4.72665, 4.72665], [3.1511, 3.1511, 6.3022], [4.72665, 4.72665, 7.87775], [3.1511, 3.1511, 9.4533], [4.72665, 4.72665, 11.02885], [3.1511, 6.3022, 0.0], [4.72665, 7.87775, 1.57555], [3.1511, 6.3022, 3.1511], [4.72665, 7.87775, 4.72665], [3.1511, 6.3022, 6.3022], [4.72665, 7.87775, 7.87775], [3.1511, 6.3022, 9.4533], [4.72665, 7.87775, 11.02885], [3.1511, 9.4533, 0.0], [4.72665, 11.02885, 1.57555], [3.1511, 9.4533, 3.1511], [4.72665, 11.02885, 4.72665], [3.1511, 9.4533, 6.3022], [4.72665, 11.02885, 7.87775], [3.1511, 9.4533, 9.4533], [4.72665, 11.02885, 11.02885], [6.3022, 0.0, 0.0], [7.87775, 1.57555, 1.57555], [6.3022, 0.0, 3.1511], [7.87775, 1.57555, 4.72665], [6.3022, 0.0, 6.3022], [7.87775, 1.57555, 7.87775], [6.3022, 0.0, 9.4533], [7.87775, 1.57555, 11.02885], [6.3022, 3.1511, 0.0], [7.87775, 4.72665, 1.57555], [6.3022, 3.1511, 3.1511], [7.87775, 4.72665, 4.72665], [6.3022, 3.1511, 6.3022], [7.87775, 4.72665, 7.87775], [6.3022, 3.1511, 9.4533], [7.87775, 4.72665, 11.02885], [6.3022, 6.3022, 0.0], [7.87775, 7.87775, 1.57555], [6.3022, 6.3022, 3.1511], [7.87775, 7.87775, 4.72665], [6.3022, 6.3022, 6.3022], [7.87775, 7.87775, 7.87775], [6.3022, 6.3022, 9.4533], [7.87775, 7.87775, 11.02885], [6.3022, 9.4533, 0.0], [7.87775, 11.02885, 1.57555], [6.3022, 9.4533, 3.1511], [7.87775, 11.02885, 4.72665], [6.3022, 9.4533, 6.3022], [7.87775, 11.02885, 7.87775], [6.3022, 9.4533, 9.4533], [7.87775, 11.02885, 11.02885], [9.4533, 0.0, 0.0], [11.02885, 1.57555, 1.57555], [9.4533, 0.0, 3.1511], [11.02885, 1.57555, 4.72665], [9.4533, 0.0, 6.3022], [11.02885, 1.57555, 7.87775], [9.4533, 0.0, 9.4533], [11.02885, 1.57555, 11.02885], [9.4533, 3.1511, 0.0], [11.02885, 4.72665, 1.57555], [9.4533, 3.1511, 3.1511], [11.02885, 4.72665, 4.72665], [9.4533, 3.1511, 6.3022], [11.02885, 4.72665, 7.87775], [9.4533, 3.1511, 9.4533], [11.02885, 4.72665, 11.02885], [9.4533, 6.3022, 0.0], [11.02885, 7.87775, 1.57555], [9.4533, 6.3022, 3.1511], [11.02885, 7.87775, 4.72665], [9.4533, 6.3022, 6.3022], [11.02885, 7.87775, 7.87775], [9.4533, 6.3022, 9.4533], [11.02885, 7.87775, 11.02885], [9.4533, 9.4533, 0.0], [11.02885, 11.02885, 1.57555], [9.4533, 9.4533, 3.1511], [11.02885, 11.02885, 4.72665], [9.4533, 9.4533, 6.3022], [11.02885, 11.02885, 7.87775], [9.4533, 9.4533, 9.4533], [11.02885, 11.02885, 11.02885]]}}, {"cell": "grain with one Mn", "site": "in place of one Mo, 14 neighbours at 2.75–3.11 Å and the next at 4.46, +3.5 µB", "energy_from_the_grain_eV": 0.0, "dft_version": "0.2.0", "k_mesh": [6, 6, 6], "energy_eV": -634788.2026749882, "stress_GPa": [[0.305, -0.0, -0.0], [-0.0, 0.305, -0.0], [-0.0, -0.0, 0.305]], "total_site_moment_bohr_magnetons": 3.25, "start_made_by": "relaxation in the learned potential PET-OMat", "start_angstrom": {"symbols": ["Mn", "Mo", "Mo", "Mo", "Mo", "Mo", "Mo", "Mo", "Mo", "Mo", "Mo", "Mo", "Mo", "Mo", "Mo", "Mo", "Mo", "Mo", "Mo", "Mo", "Mo", "Mo", "Mo", "Mo", "Mo", "Mo", "Mo", "Mo", "Mo", "Mo", "Mo", "Mo", "Mo", "Mo", "Mo", "Mo", "Mo", "Mo", "Mo", "Mo", "Mo", "Mo", "Mo", "Mo", "Mo", "Mo", "Mo", "Mo", "Mo", "Mo", "Mo", "Mo", "Mo", "Mo", "Mo", "Mo", "Mo", "Mo", "Mo", "Mo", "Mo", "Mo", "Mo", "Mo", "Mo", "Mo", "Mo", "Mo", "Mo", "Mo", "Mo", "Mo", "Mo", "Mo", "Mo", "Mo", "Mo", "Mo", "Mo", "Mo", "Mo", "Mo", "Mo", "Mo", "Mo", "Mo", "Mo", "Mo", "Mo", "Mo", "Mo", "Mo", "Mo", "Mo", "Mo", "Mo", "Mo", "Mo", "Mo", "Mo", "Mo", "Mo", "Mo", "Mo", "Mo", "Mo", "Mo", "Mo", "Mo", "Mo", "Mo", "Mo", "Mo", "Mo", "Mo", "Mo", "Mo", "Mo", "Mo", "Mo", "Mo", "Mo", "Mo", "Mo", "Mo", "Mo", "Mo", "Mo"], "cell": [[12.6044, 0.0, 0.0], [0.0, 12.6044, 0.0], [0.0, 0.0, 12.6044]], "positions": [[0.000457, 0.001355, 0.004553], [1.569087, 1.569985, 1.573183], [0.000457, 0.001355, 3.125954], [1.574389, 1.575287, 4.727591], [0.000457, 0.001355, 6.306753], [1.574389, 1.575287, 7.885914], [0.000457, 0.001355, 9.487551], [1.569087, 1.569985, 11.040323], [0.000457, 3.122757, 0.004553], [1.574389, 4.724394, 1.578485], [0.000457, 3.146867, 3.150064], [1.575089, 4.726728, 4.729925], [0.000457, 3.150877, 6.306753], [1.575089, 4.726728, 7.883581], [0.000457, 3.146867, 9.463441], [1.574389, 4.724394, 11.035021], [0.000457, 6.303555, 0.004553], [1.574389, 7.882717, 1.578485], [0.000457, 6.303555, 3.154074], [1.575089, 7.880383, 4.729925], [0.000457, 6.303555, 6.306753], [1.575089, 7.880383, 7.883581], [0.000457, 6.303555, 9.459431], [1.574389, 7.882717, 11.035021], [0.000457, 9.484354, 0.004553], [1.569087, 11.037125, 1.573183], [0.000457, 9.460244, 3.150064], [1.574389, 11.031823, 4.727591], [0.000457, 9.456234, 6.306753], [1.574389, 11.031823, 7.885914], [0.000457, 9.460244, 9.463441], [1.569087, 11.037125, 11.040323], [3.121859, 0.001355, 0.004553], [4.723496, 1.575287, 1.578485], [3.145969, 0.001355, 3.150064], [4.725829, 1.575987, 4.729925], [3.149979, 0.001355, 6.306753], [4.725829, 1.575987, 7.883581], [3.145969, 0.001355, 9.463441], [4.723496, 1.575287, 11.035021], [3.145969, 3.146867, 0.004553], [4.725829, 4.726728, 1.579184], [3.150945, 3.151843, 3.155041], [4.726389, 4.727287, 4.730485], [3.150352, 3.15125, 6.306753], [4.726389, 4.727287, 7.883021], [3.150945, 3.151843, 9.458465], [4.725829, 4.726728, 11.034321], [3.149979, 6.303555, 0.004553], [4.725829, 7.880383, 1.579184], [3.150352, 6.303555, 3.154447], [4.726389, 7.879823, 4.730485], [3.151778, 6.303555, 6.306753], [4.726389, 7.879823, 7.883021], [3.150352, 6.303555, 9.459058], [4.725829, 7.880383, 11.034321], [3.145969, 9.460244, 0.004553], [4.723496, 11.031823, 1.578485], [3.150945, 9.455267, 3.155041], [4.725829, 11.031124, 4.729925], [3.150352, 9.455861, 6.306753], [4.725829, 11.031124, 7.883581], [3.150945, 9.455267, 9.458465], [4.723496, 11.031823, 11.035021], [6.302657, 0.001355, 0.004553], [7.881819, 1.575287, 1.578485], [6.302657, 0.001355, 3.154074], [7.879485, 1.575987, 4.729925], [6.302657, 0.001355, 6.306753], [7.879485, 1.575987, 7.883581], [6.302657, 0.001355, 9.459431], [7.881819, 1.575287, 11.035021], [6.302657, 3.150877, 0.004553], [7.879485, 4.726728, 1.579184], [6.302657, 3.15125, 3.154447], [7.878925, 4.727287, 4.730485], [6.302657, 3.152676, 6.306753], [7.878925, 4.727287, 7.883021], [6.302657, 3.15125, 9.459058], [7.879485, 4.726728, 11.034321], [6.302657, 6.303555, 0.004553], [7.879485, 7.880383, 1.579184], [6.302657, 6.303555, 3.155874], [7.878925, 7.879823, 4.730485], [6.302657, 6.303555, 6.306753], [7.878925, 7.879823, 7.883021], [6.302657, 6.303555, 9.457632], [7.879485, 7.880383, 11.034321], [6.302657, 9.456234, 0.004553], [7.881819, 11.031823, 1.578485], [6.302657, 9.455861, 3.154447], [7.879485, 11.031124, 4.729925], [6.302657, 9.454434, 6.306753], [7.879485, 11.031124, 7.883581], [6.302657, 9.455861, 9.459058], [7.881819, 11.031823, 11.035021], [9.483455, 0.001355, 0.004553], [11.036227, 1.569985, 1.573183], [9.459346, 0.001355, 3.150064], [11.030925, 1.575287, 4.727591], [9.455336, 0.001355, 6.306753], [11.030925, 1.575287, 7.885914], [9.459346, 0.001355, 9.463441], [11.036227, 1.569985, 11.040323], [9.459346, 3.146867, 0.004553], [11.030925, 4.724394, 1.578485], [9.454369, 3.151843, 3.155041], [11.030226, 4.726728, 4.729925], [9.454963, 3.15125, 6.306753], [11.030226, 4.726728, 7.883581], [9.454369, 3.151843, 9.458465], [11.030925, 4.724394, 11.035021], [9.455336, 6.303555, 0.004553], [11.030925, 7.882717, 1.578485], [9.454963, 6.303555, 3.154447], [11.030226, 7.880383, 4.729925], [9.453536, 6.303555, 6.306753], [11.030226, 7.880383, 7.883581], [9.454963, 6.303555, 9.459058], [11.030925, 7.882717, 11.035021], [9.459346, 9.460244, 0.004553], [11.036227, 11.037125, 1.573183], [9.454369, 9.455267, 3.155041], [11.030925, 11.031823, 4.727591], [9.454963, 9.455861, 6.306753], [11.030925, 11.031823, 7.885914], [9.454369, 9.455267, 9.458465], [11.036227, 11.037125, 11.040323]]}, "relaxed_by_dft_angstrom": {"symbols": ["Mn", "Mo", "Mo", "Mo", "Mo", "Mo", "Mo", "Mo", "Mo", "Mo", "Mo", "Mo", "Mo", "Mo", "Mo", "Mo", "Mo", "Mo", "Mo", "Mo", "Mo", "Mo", "Mo", "Mo", "Mo", "Mo", "Mo", "Mo", "Mo", "Mo", "Mo", "Mo", "Mo", "Mo", "Mo", "Mo", "Mo", "Mo", "Mo", "Mo", "Mo", "Mo", "Mo", "Mo", "Mo", "Mo", "Mo", "Mo", "Mo", "Mo", "Mo", "Mo", "Mo", "Mo", "Mo", "Mo", "Mo", "Mo", "Mo", "Mo", "Mo", "Mo", "Mo", "Mo", "Mo", "Mo", "Mo", "Mo", "Mo", "Mo", "Mo", "Mo", "Mo", "Mo", "Mo", "Mo", "Mo", "Mo", "Mo", "Mo", "Mo", "Mo", "Mo", "Mo", "Mo", "Mo", "Mo", "Mo", "Mo", "Mo", "Mo", "Mo", "Mo", "Mo", "Mo", "Mo", "Mo", "Mo", "Mo", "Mo", "Mo", "Mo", "Mo", "Mo", "Mo", "Mo", "Mo", "Mo", "Mo", "Mo", "Mo", "Mo", "Mo", "Mo", "Mo", "Mo", "Mo", "Mo", "Mo", "Mo", "Mo", "Mo", "Mo", "Mo", "Mo", "Mo", "Mo", "Mo"], "cell": [[12.6044, 0.0, 0.0], [0.0, 12.6044, 0.0], [0.0, 0.0, 12.6044]], "positions": [[0.000457, 0.001355, 0.004553], [1.587132, 1.58803, 1.591228], [0.000457, 0.001355, 3.118952], [1.574441, 1.575339, 4.732899], [0.000457, 0.001355, 6.306753], [1.574441, 1.575339, 7.880607], [0.000457, 0.001355, 9.494554], [1.587132, 1.58803, 11.022278], [0.000457, 3.115754, 0.004553], [1.574441, 4.729701, 1.578537], [0.000457, 3.152647, 3.155845], [1.57556, 4.726574, 4.729772], [0.000457, 3.150908, 6.306753], [1.57556, 4.726574, 7.883734], [0.000457, 3.152647, 9.457661], [1.574441, 4.729701, 11.034969], [0.000457, 6.303555, 0.004553], [1.574441, 7.877409, 1.578537], [0.000457, 6.303555, 3.154105], [1.57556, 7.880536, 4.729772], [0.000457, 6.303555, 6.306753], [1.57556, 7.880536, 7.883734], [0.000457, 6.303555, 9.4594], [1.574441, 7.877409, 11.034969], [0.000457, 9.491356, 0.004553], [1.587132, 11.01908, 1.591228], [0.000457, 9.454463, 3.155845], [1.574441, 11.031771, 4.732899], [0.000457, 9.456203, 6.306753], [1.574441, 11.031771, 7.880607], [0.000457, 9.454463, 9.457661], [1.587132, 11.01908, 11.022278], [3.114856, 0.001355, 0.004553], [4.728803, 1.575339, 1.578537], [3.151749, 0.001355, 3.155845], [4.725676, 1.576458, 4.729772], [3.15001, 0.001355, 6.306753], [4.725676, 1.576458, 7.883734], [3.151749, 0.001355, 9.457661], [4.728803, 1.575339, 11.034969], [3.151749, 3.152647, 0.004553], [4.725676, 4.726574, 1.579656], [3.152249, 3.153147, 3.156345], [4.727073, 4.727972, 4.731169], [3.150502, 3.1514, 6.306753], [4.727073, 4.727972, 7.882336], [3.152249, 3.153147, 9.457161], [4.725676, 4.726574, 11.03385], [3.15001, 6.303555, 0.004553], [4.725676, 7.880536, 1.579656], [3.150502, 6.303555, 3.154598], [4.727073, 7.879139, 4.731169], [3.154008, 6.303555, 6.306753], [4.727073, 7.879139, 7.882336], [3.150502, 6.303555, 9.458908], [4.725676, 7.880536, 11.03385], [3.151749, 9.454463, 0.004553], [4.728803, 11.031771, 1.578537], [3.152249, 9.453963, 3.156345], [4.725676, 11.030653, 4.729772], [3.150502, 9.45571, 6.306753], [4.725676, 11.030653, 7.883734], [3.152249, 9.453963, 9.457161], [4.728803, 11.031771, 11.034969], [6.302657, 0.001355, 0.004553], [7.876511, 1.575339, 1.578537], [6.302657, 0.001355, 3.154105], [7.879638, 1.576458, 4.729772], [6.302657, 0.001355, 6.306753], [7.879638, 1.576458, 7.883734], [6.302657, 0.001355, 9.4594], [7.876511, 1.575339, 11.034969], [6.302657, 3.150908, 0.004553], [7.879638, 4.726574, 1.579656], [6.302657, 3.1514, 3.154598], [7.878241, 4.727972, 4.731169], [6.302657, 3.154906, 6.306753], [7.878241, 4.727972, 7.882336], [6.302657, 3.1514, 9.458908], [7.879638, 4.726574, 11.03385], [6.302657, 6.303555, 0.004553], [7.879638, 7.880536, 1.579656], [6.302657, 6.303555, 3.158103], [7.878241, 7.879139, 4.731169], [6.302657, 6.303555, 6.306753], [7.878241, 7.879139, 7.882336], [6.302657, 6.303555, 9.455402], [7.879638, 7.880536, 11.03385], [6.302657, 9.456203, 0.004553], [7.876511, 11.031771, 1.578537], [6.302657, 9.45571, 3.154598], [7.879638, 11.030653, 4.729772], [6.302657, 9.452205, 6.306753], [7.879638, 11.030653, 7.883734], [6.302657, 9.45571, 9.458908], [7.876511, 11.031771, 11.034969], [9.490458, 0.001355, 0.004553], [11.018182, 1.58803, 1.591228], [9.453565, 0.001355, 3.155845], [11.030873, 1.575339, 4.732899], [9.455305, 0.001355, 6.306753], [11.030873, 1.575339, 7.880607], [9.453565, 0.001355, 9.457661], [11.018182, 1.58803, 11.022278], [9.453565, 3.152647, 0.004553], [11.030873, 4.729701, 1.578537], [9.453065, 3.153147, 3.156345], [11.029754, 4.726574, 4.729772], [9.454812, 3.1514, 6.306753], [11.029754, 4.726574, 7.883734], [9.453065, 3.153147, 9.457161], [11.030873, 4.729701, 11.034969], [9.455305, 6.303555, 0.004553], [11.030873, 7.877409, 1.578537], [9.454812, 6.303555, 3.154598], [11.029754, 7.880536, 4.729772], [9.451307, 6.303555, 6.306753], [11.029754, 7.880536, 7.883734], [9.454812, 6.303555, 9.458908], [11.030873, 7.877409, 11.034969], [9.453565, 9.454463, 0.004553], [11.018182, 11.01908, 1.591228], [9.453065, 9.453963, 3.156345], [11.030873, 11.031771, 4.732899], [9.454812, 9.45571, 6.306753], [11.030873, 11.031771, 7.880607], [9.453065, 9.453963, 9.457161], [11.018182, 11.01908, 11.022278]]}}, {"cell": "clean Σ3(111) tilt boundary", "k_mesh": [5, 5, 2], "energy_eV": -476871.49597638065, "stress_GPa": [[2.1327, -0.0106, -0.0031], [-0.0106, 2.119, -0.0477], [-0.0031, -0.0477, 0.9486]], "total_site_moment_bohr_magnetons": 0.0, "start_made_by": "relaxation in the learned potential PET-OMat", "start_angstrom": {"symbols": ["Mo", "Mo", "Mo", "Mo", "Mo", "Mo", "Mo", "Mo", "Mo", "Mo", "Mo", "Mo", "Mo", "Mo", "Mo", "Mo", "Mo", "Mo", "Mo", "Mo", "Mo", "Mo", "Mo", "Mo", "Mo", "Mo", "Mo", "Mo", "Mo", "Mo", "Mo", "Mo", "Mo", "Mo", "Mo", "Mo", "Mo", "Mo", "Mo", "Mo", "Mo", "Mo", "Mo", "Mo", "Mo", "Mo", "Mo", "Mo", "Mo", "Mo", "Mo", "Mo", "Mo", "Mo", "Mo", "Mo", "Mo", "Mo", "Mo", "Mo", "Mo", "Mo", "Mo", "Mo", "Mo", "Mo", "Mo", "Mo", "Mo", "Mo", "Mo", "Mo", "Mo", "Mo", "Mo", "Mo", "Mo", "Mo", "Mo", "Mo", "Mo", "Mo", "Mo", "Mo", "Mo", "Mo", "Mo", "Mo", "Mo", "Mo", "Mo", "Mo", "Mo", "Mo", "Mo", "Mo"], "cell": [[8.912657, 0.0, 0.0], [4.456328, 7.718587, 0.0], [-1.931076, 0.771859, 22.430559]], "positions": [[-0.902626, 1.562331, 17.290466], [1.399694, 2.72393, 18.512611], [3.628939, 4.012371, 19.229863], [-0.82497, 1.433999, 20.139424], [1.400977, 2.724007, 21.103054], [3.631038, 4.007791, 21.969558], [1.105023, 0.664023, 0.485486], [3.335085, 1.947806, 1.35199], [5.561031, 3.237814, 2.315621], [1.107122, 0.659443, 3.225182], [3.336367, 1.947883, 3.942433], [5.638687, 3.109482, 5.164578], [1.254547, 2.976905, 16.066221], [5.712955, 8.122096, 15.34456], [3.481143, 1.694458, 14.435229], [1.254851, 2.977047, 13.47698], [5.709964, 8.125701, 12.613772], [3.482292, 1.692371, 11.679407], [1.25377, 2.979443, 10.775637], [1.254262, 0.405406, 9.841272], [3.48121, 1.694767, 8.978065], [1.254918, 2.977355, 8.019815], [1.25127, 0.409011, 7.110484], [3.481514, 1.694908, 6.388823], [1.325538, 5.421625, 17.290466], [3.627858, 6.583223, 18.512611], [5.857103, 7.871664, 19.229863], [1.403195, 5.293293, 20.139424], [3.629141, 6.5833, 21.103054], [5.859202, 7.867084, 21.969558], [3.333187, 4.523316, 0.485486], [5.563249, 5.8071, 1.35199], [7.789195, 7.097108, 2.315621], [3.335286, 4.518736, 3.225182], [5.564531, 5.807177, 3.942433], [7.866851, 6.968776, 5.164578], [3.482712, 6.836199, 16.066221], [3.484791, 4.262803, 15.34456], [5.709307, 5.553752, 14.435229], [3.483015, 6.83634, 13.47698], [3.4818, 4.266408, 12.613772], [5.710456, 5.551664, 11.679407], [3.481934, 6.838736, 10.775637], [3.482426, 4.264699, 9.841272], [5.709375, 5.55406, 8.978065], [3.483082, 6.836649, 8.019815], [3.479435, 4.268304, 7.110484], [5.709678, 5.554202, 6.388823], [3.553702, 1.562331, 17.290466], [5.856023, 2.72393, 18.512611], [8.085267, 4.012371, 19.229863], [3.631359, 1.433999, 20.139424], [5.857305, 2.724007, 21.103054], [8.087367, 4.007791, 21.969558], [5.561351, 0.664023, 0.485486], [7.791413, 1.947806, 1.35199], [10.017359, 3.237814, 2.315621], [5.56345, 0.659443, 3.225182], [7.792695, 1.947883, 3.942433], [10.095016, 3.109482, 5.164578], [5.710876, 2.976905, 16.066221], [10.169283, 8.122096, 15.34456], [7.937472, 1.694458, 14.435229], [5.711179, 2.977047, 13.47698], [10.166292, 8.125701, 12.613772], [7.93862, 1.692371, 11.679407], [5.710098, 2.979443, 10.775637], [5.71059, 0.405406, 9.841272], [7.937539, 1.694767, 8.978065], [5.711246, 2.977355, 8.019815], [5.707599, 0.409011, 7.110484], [7.937842, 1.694908, 6.388823], [5.781867, 5.421625, 17.290466], [8.084187, 6.583223, 18.512611], [10.313432, 7.871664, 19.229863], [5.859523, 5.293293, 20.139424], [8.085469, 6.5833, 21.103054], [10.315531, 7.867084, 21.969558], [7.789516, 4.523316, 0.485486], [10.019577, 5.8071, 1.35199], [12.245523, 7.097108, 2.315621], [7.791615, 4.518736, 3.225182], [10.020859, 5.807177, 3.942433], [12.32318, 6.968776, 5.164578], [7.93904, 6.836199, 16.066221], [7.941119, 4.262803, 15.34456], [10.165636, 5.553752, 14.435229], [7.939343, 6.83634, 13.47698], [7.938128, 4.266408, 12.613772], [10.166784, 5.551664, 11.679407], [7.938262, 6.838736, 10.775637], [7.938754, 4.264699, 9.841272], [10.165703, 5.55406, 8.978065], [7.93941, 6.836649, 8.019815], [7.935763, 4.268304, 7.110484], [10.166006, 5.554202, 6.388823]]}, "relaxed_by_dft_angstrom": {"symbols": ["Mo", "Mo", "Mo", "Mo", "Mo", "Mo", "Mo", "Mo", "Mo", "Mo", "Mo", "Mo", "Mo", "Mo", "Mo", "Mo", "Mo", "Mo", "Mo", "Mo", "Mo", "Mo", "Mo", "Mo", "Mo", "Mo", "Mo", "Mo", "Mo", "Mo", "Mo", "Mo", "Mo", "Mo", "Mo", "Mo", "Mo", "Mo", "Mo", "Mo", "Mo", "Mo", "Mo", "Mo", "Mo", "Mo", "Mo", "Mo", "Mo", "Mo", "Mo", "Mo", "Mo", "Mo", "Mo", "Mo", "Mo", "Mo", "Mo", "Mo", "Mo", "Mo", "Mo", "Mo", "Mo", "Mo", "Mo", "Mo", "Mo", "Mo", "Mo", "Mo", "Mo", "Mo", "Mo", "Mo", "Mo", "Mo", "Mo", "Mo", "Mo", "Mo", "Mo", "Mo", "Mo", "Mo", "Mo", "Mo", "Mo", "Mo", "Mo", "Mo", "Mo", "Mo", "Mo", "Mo"], "cell": [[8.912657, 0.0, 0.0], [4.456328, 7.718587, 0.0], [-1.931076, 0.771859, 22.430559]], "positions": [[-0.900266, 1.562659, 17.299248], [1.403379, 2.722577, 18.505559], [3.626514, 4.017454, 19.21225], [-0.82319, 1.432791, 20.157596], [1.39836, 2.728034, 21.085466], [3.630454, 4.008203, 21.99138], [1.105607, 0.66361, 0.463664], [3.337702, 1.943779, 1.369579], [5.559251, 3.239023, 2.297448], [1.109548, 0.654359, 3.242795], [3.332682, 1.949237, 3.949485], [5.636327, 3.109155, 5.155797], [1.253321, 2.978602, 16.075356], [5.714002, 8.118224, 15.353528], [3.479322, 1.69687, 14.428457], [1.25583, 2.973703, 13.498294], [5.709014, 8.126909, 12.601157], [3.481327, 1.693572, 11.690782], [1.254734, 2.978241, 10.764262], [1.255211, 0.404198, 9.853887], [3.480231, 1.69811, 8.95675], [1.256739, 2.974943, 8.026587], [1.250223, 0.412883, 7.101516], [3.48274, 1.693211, 6.379689], [1.327898, 5.421952, 17.299248], [3.631543, 6.58187, 18.505559], [5.854678, 7.876748, 19.21225], [1.404974, 5.292084, 20.157596], [3.626524, 6.587328, 21.085466], [5.858618, 7.867497, 21.99138], [3.333771, 4.522904, 0.463664], [5.565866, 5.803073, 1.369579], [7.787415, 7.098316, 2.297448], [3.337712, 4.513653, 3.242795], [5.560846, 5.80853, 3.949485], [7.864491, 6.968448, 5.155797], [3.481485, 6.837896, 16.075356], [3.485838, 4.258931, 15.353528], [5.707486, 5.556164, 14.428457], [3.483994, 6.832996, 13.498294], [3.48085, 4.267615, 12.601157], [5.709491, 5.552866, 11.690782], [3.482898, 6.837535, 10.764262], [3.483375, 4.263492, 9.853887], [5.708395, 5.557404, 8.95675], [3.484903, 6.834237, 8.026587], [3.478387, 4.272176, 7.101516], [5.710904, 5.552505, 6.379689], [3.556062, 1.562659, 17.299248], [5.859707, 2.722577, 18.505559], [8.082842, 4.017454, 19.21225], [3.633139, 1.432791, 20.157596], [5.854688, 2.728034, 21.085466], [8.086783, 4.008203, 21.99138], [5.561936, 0.66361, 0.463664], [7.79403, 1.943779, 1.369579], [10.01558, 3.239023, 2.297448], [5.565876, 0.654359, 3.242795], [7.789011, 1.949237, 3.949485], [10.092656, 3.109155, 5.155797], [5.70965, 2.978602, 16.075356], [10.17033, 8.118224, 15.353528], [7.935651, 1.69687, 14.428457], [5.712159, 2.973703, 13.498294], [10.165342, 8.126909, 12.601157], [7.937656, 1.693572, 11.690782], [5.711063, 2.978241, 10.764262], [5.71154, 0.404198, 9.853887], [7.936559, 1.69811, 8.95675], [5.713068, 2.974943, 8.026587], [5.706552, 0.412883, 7.101516], [7.939069, 1.693211, 6.379689], [5.784226, 5.421952, 17.299248], [8.087871, 6.58187, 18.505559], [10.311006, 7.876748, 19.21225], [5.861303, 5.292084, 20.157596], [8.082852, 6.587328, 21.085466], [10.314947, 7.867497, 21.99138], [7.7901, 4.522904, 0.463664], [10.022194, 5.803073, 1.369579], [12.243744, 7.098316, 2.297448], [7.79404, 4.513653, 3.242795], [10.017175, 5.80853, 3.949485], [12.32082, 6.968448, 5.155797], [7.937814, 6.837896, 16.075356], [7.942166, 4.258931, 15.353528], [10.163815, 5.556164, 14.428457], [7.940323, 6.832996, 13.498294], [7.937178, 4.267615, 12.601157], [10.16582, 5.552866, 11.690782], [7.939227, 6.837535, 10.764262], [7.939704, 4.263492, 9.853887], [10.164723, 5.557404, 8.95675], [7.941232, 6.834237, 8.026587], [7.934716, 4.272176, 7.101516], [10.167233, 5.552505, 6.379689]]}}, {"cell": "Σ3(111) tilt boundary with one Mn", "site": "in place of one Mo, 0.1 Å from site 1, with like sites only 2.45 Å apart, 11 neighbours at 2.40–2.99 Å and the next at 4.04, +2.3 µB", "energy_from_the_grain_eV": -0.554, "dft_version": "0.2.0", "k_mesh": [5, 5, 2], "energy_eV": -475808.08827818756, "stress_GPa": [[2.8859, -0.0182, 0.0398], [-0.0182, 2.8359, -0.1582], [0.0398, -0.1582, 1.9882]], "total_site_moment_bohr_magnetons": 1.85, "start_made_by": "relaxation in the learned potential PET-OMat", "start_angstrom": {"symbols": ["Mo", "Mo", "Mo", "Mo", "Mo", "Mo", "Mo", "Mo", "Mo", "Mo", "Mo", "Mo", "Mo", "Mo", "Mo", "Mo", "Mo", "Mo", "Mo", "Mo", "Mo", "Mo", "Mo", "Mo", "Mo", "Mo", "Mo", "Mo", "Mo", "Mo", "Mo", "Mo", "Mo", "Mo", "Mo", "Mo", "Mo", "Mo", "Mo", "Mo", "Mo", "Mo", "Mo", "Mo", "Mo", "Mo", "Mo", "Mo", "Mo", "Mo", "Mo", "Mo", "Mo", "Mo", "Mo", "Mo", "Mo", "Mo", "Mo", "Mo", "Mo", "Mo", "Mo", "Mo", "Mo", "Mo", "Mo", "Mo", "Mo", "Mo", "Mo", "Mo", "Mo", "Mo", "Mo", "Mo", "Mo", "Mo", "Mo", "Mo", "Mo", "Mo", "Mn", "Mo", "Mo", "Mo", "Mo", "Mo", "Mo", "Mo", "Mo", "Mo", "Mo", "Mo", "Mo", "Mo"], "cell": [[8.912657, 0.0, 0.0], [4.456328, 7.718587, 0.0], [-1.931076, 0.771859, 22.430559]], "positions": [[-0.898153, 1.565109, 17.310611], [1.412289, 2.728209, 18.521189], [3.63504, 4.021405, 19.233339], [-0.814283, 1.435667, 20.179883], [1.407913, 2.730551, 21.110803], [3.639989, 4.009376, 22.016708], [1.115922, 0.662832, 0.497771], [3.360282, 1.951713, 1.409123], [5.569733, 3.241826, 2.319953], [1.120481, 0.652585, 3.262767], [3.349203, 1.953159, 3.96653], [5.636329, 3.112355, 5.151611], [1.248429, 2.981356, 16.083748], [5.709424, 8.12211, 15.352111], [3.474474, 1.701479, 14.428021], [1.250672, 2.981304, 13.495047], [5.703305, 8.132146, 12.596359], [3.47462, 1.699035, 11.68463], [1.248698, 2.989854, 10.751062], [1.247622, 0.413028, 9.838968], [3.473961, 1.709978, 8.9511], [1.24999, 3.011572, 7.993191], [1.24407, 0.420156, 7.110934], [3.474902, 1.686412, 6.385742], [1.32983, 5.42458, 17.308551], [3.639266, 6.585919, 18.52123], [5.861357, 7.881574, 19.232601], [1.412878, 5.295589, 20.181149], [3.635234, 6.58883, 21.110368], [5.866509, 7.870222, 22.022972], [3.339331, 4.526108, 0.493111], [5.575428, 5.790596, 1.407326], [7.820003, 7.085533, 2.340492], [3.297101, 4.544235, 3.316013], [5.570978, 5.80907, 3.965056], [7.877902, 6.9658, 5.166731], [3.477068, 6.841521, 16.083594], [3.481521, 4.262573, 15.356016], [5.702074, 5.559328, 14.427704], [3.47645, 6.836026, 13.495651], [3.474143, 4.273244, 12.593594], [5.703317, 5.5593, 11.683721], [3.473241, 6.841159, 10.751502], [3.472427, 4.272248, 9.83753], [5.700384, 5.56014, 8.948881], [3.457912, 6.827249, 8.001086], [3.44572, 4.293201, 7.057372], [5.709979, 5.564768, 6.385188], [3.557666, 1.565271, 17.309088], [5.866456, 2.727901, 18.521887], [8.091224, 4.01969, 19.232153], [3.641641, 1.435029, 20.181676], [5.862489, 2.73051, 21.110956], [8.095904, 4.005948, 22.021373], [5.571703, 0.659885, 0.496905], [7.790249, 1.952108, 1.410121], [10.025031, 3.255262, 2.333969], [5.574295, 0.584662, 3.326467], [7.789659, 1.954935, 3.967699], [10.091948, 3.099187, 5.15179], [5.705332, 2.981904, 16.084451], [10.166358, 8.122038, 15.355411], [7.930202, 1.701105, 14.428189], [5.706711, 2.978726, 13.497573], [10.159643, 8.130688, 12.595025], [7.932149, 1.698963, 11.685452], [5.704388, 2.985124, 10.757827], [5.705593, 0.408092, 9.842983], [7.92919, 1.708368, 8.952411], [5.704394, 2.98543, 8.017257], [5.700998, 0.410743, 7.093847], [7.933886, 1.690869, 6.386215], [5.78595, 5.425051, 17.308784], [8.095482, 6.587117, 18.519888], [10.320837, 7.881415, 19.232409], [5.870785, 5.295488, 20.181505], [8.091295, 6.59004, 21.099757], [10.326035, 7.870899, 22.022098], [7.804274, 4.525993, 0.494525], [10.03295, 5.80105, 1.381468], [12.23396, 7.087836, 2.338705], [7.857411, 4.54846, 3.323247], [10.032281, 5.799231, 3.800242], [12.318577, 6.970893, 5.161982], [7.933029, 6.841309, 16.081939], [7.938154, 4.262359, 15.355549], [10.159002, 5.559679, 14.428787], [7.937126, 6.836279, 13.495685], [7.932674, 4.273298, 12.59404], [10.159789, 5.558685, 11.67148], [7.935643, 6.841774, 10.751634], [7.936882, 4.27126, 9.840219], [10.157332, 5.56517, 8.901008], [7.951833, 6.829761, 8.007525], [7.947904, 4.287958, 7.071995], [10.145938, 5.591721, 6.147074]]}, "relaxed_by_dft_angstrom": {"symbols": ["Mo", "Mo", "Mo", "Mo", "Mo", "Mo", "Mo", "Mo", "Mo", "Mo", "Mo", "Mo", "Mo", "Mo", "Mo", "Mo", "Mo", "Mo", "Mo", "Mo", "Mo", "Mo", "Mo", "Mo", "Mo", "Mo", "Mo", "Mo", "Mo", "Mo", "Mo", "Mo", "Mo", "Mo", "Mo", "Mo", "Mo", "Mo", "Mo", "Mo", "Mo", "Mo", "Mo", "Mo", "Mo", "Mo", "Mo", "Mo", "Mo", "Mo", "Mo", "Mo", "Mo", "Mo", "Mo", "Mo", "Mo", "Mo", "Mo", "Mo", "Mo", "Mo", "Mo", "Mo", "Mo", "Mo", "Mo", "Mo", "Mo", "Mo", "Mo", "Mo", "Mo", "Mo", "Mo", "Mo", "Mo", "Mo", "Mo", "Mo", "Mo", "Mo", "Mn", "Mo", "Mo", "Mo", "Mo", "Mo", "Mo", "Mo", "Mo", "Mo", "Mo", "Mo", "Mo", "Mo"], "cell": [[8.912657, 0.0, 0.0], [4.456328, 7.718587, 0.0], [-1.931076, 0.771859, 22.430559]], "positions": [[-0.899393, 1.566922, 17.303077], [1.407777, 2.730206, 18.521483], [3.630274, 4.022131, 19.234971], [-0.819498, 1.437777, 20.174291], [1.402164, 2.732546, 21.108676], [3.635007, 4.01125, 22.019828], [1.111383, 0.664117, 0.502921], [3.344398, 1.94673, 1.401875], [5.563907, 3.241394, 2.314255], [1.111574, 0.654401, 3.287141], [3.340561, 1.957251, 3.962139], [5.63696, 3.111563, 5.162169], [1.2518, 2.97728, 16.08377], [5.713685, 8.119754, 15.349279], [3.478397, 1.700587, 14.42571], [1.255025, 2.979082, 13.495108], [5.706732, 8.130707, 12.595876], [3.478653, 1.696439, 11.684586], [1.252065, 2.987727, 10.753107], [1.250428, 0.412935, 9.842089], [3.475468, 1.708969, 8.947532], [1.255884, 3.004635, 7.995035], [1.246538, 0.421352, 7.108297], [3.482431, 1.680087, 6.374943], [1.329251, 5.423291, 17.306337], [3.634239, 6.58672, 18.520583], [5.856897, 7.882924, 19.236225], [1.408452, 5.297787, 20.178122], [3.63031, 6.591534, 21.107577], [5.858922, 7.873846, 22.015335], [3.335297, 4.529414, 0.487444], [5.571138, 5.803729, 1.400931], [7.819988, 7.084439, 2.351873], [3.324216, 4.526323, 3.299159], [5.5619, 5.806521, 3.96158], [7.889048, 6.957809, 5.183737], [3.481819, 6.840245, 16.082844], [3.485349, 4.260175, 15.356589], [5.705134, 5.557758, 14.42494], [3.48128, 6.834221, 13.495834], [3.478231, 4.271707, 12.594397], [5.707682, 5.557893, 11.684096], [3.477664, 6.841803, 10.753487], [3.476268, 4.269996, 9.843006], [5.70361, 5.561328, 8.946528], [3.467991, 6.826854, 8.005942], [3.458037, 4.289087, 7.056485], [5.720875, 5.567474, 6.379895], [3.557939, 1.564839, 17.308189], [5.860122, 2.731035, 18.521229], [8.085842, 4.020778, 19.234819], [3.636858, 1.437433, 20.178617], [5.859026, 2.732178, 21.109401], [8.091321, 4.005259, 22.014664], [5.5653, 0.662185, 0.489134], [7.794028, 1.949761, 1.403794], [10.018834, 3.260801, 2.337023], [5.565314, 0.619971, 3.318914], [7.786907, 1.957652, 3.962561], [10.094946, 3.120319, 5.155321], [5.71121, 2.978828, 16.082381], [10.169756, 8.120007, 15.351079], [7.934977, 1.69928, 14.425383], [5.709875, 2.978071, 13.496149], [10.163202, 8.130836, 12.596659], [7.935468, 1.697356, 11.685889], [5.707846, 2.984416, 10.756357], [5.710429, 0.407255, 9.845468], [7.935576, 1.706495, 8.950666], [5.708326, 2.984194, 8.019377], [5.705809, 0.409956, 7.102218], [7.939582, 1.687564, 6.377101], [5.786793, 5.425422, 17.308138], [8.090396, 6.588495, 18.516179], [10.316044, 7.883743, 19.234304], [5.86518, 5.297867, 20.179322], [8.087163, 6.591815, 21.0983], [10.324499, 7.874211, 22.015253], [7.797092, 4.530224, 0.488023], [10.025621, 5.805512, 1.364066], [12.224954, 7.089503, 2.344142], [7.820775, 4.538033, 3.316088], [10.035433, 5.794759, 3.811949], [12.308105, 6.962179, 5.169441], [7.9372, 6.839165, 16.078027], [7.941868, 4.260845, 15.352479], [10.164118, 5.556979, 14.426311], [7.94008, 6.834867, 13.494783], [7.93532, 4.271498, 12.59571], [10.163226, 5.558067, 11.675342], [7.938296, 6.841809, 10.753732], [7.941568, 4.268445, 9.843906], [10.162824, 5.561951, 8.91165], [7.951237, 6.831954, 8.016621], [7.947599, 4.284434, 7.078043], [10.147514, 5.590226, 6.195606]]}}, {"cell": "Σ3(111) tilt boundary with one Mn", "site": "interstitial, 11 neighbours at 2.23–2.90 Å and the next at 3.88, +1.6 µB", "energy_from_the_grain_eV": -0.393, "dft_version": "0.2.0", "k_mesh": [5, 5, 2], "energy_eV": -480775.43013952114, "stress_GPa": [[1.1102, 0.0089, 0.2389], [0.0089, 1.1183, -0.3716], [0.2389, -0.3716, -1.8056]], "total_site_moment_bohr_magnetons": 1.35, "start_made_by": "relaxation in the learned potential PET-OMat", "start_angstrom": {"symbols": ["Mo", "Mo", "Mo", "Mo", "Mo", "Mo", "Mo", "Mo", "Mo", "Mo", "Mo", "Mo", "Mo", "Mo", "Mo", "Mo", "Mo", "Mo", "Mo", "Mo", "Mo", "Mo", "Mo", "Mo", "Mo", "Mo", "Mo", "Mo", "Mo", "Mo", "Mo", "Mo", "Mo", "Mo", "Mo", "Mo", "Mo", "Mo", "Mo", "Mo", "Mo", "Mo", "Mo", "Mo", "Mo", "Mo", "Mo", "Mo", "Mo", "Mo", "Mo", "Mo", "Mo", "Mo", "Mo", "Mo", "Mo", "Mo", "Mo", "Mo", "Mo", "Mo", "Mo", "Mo", "Mo", "Mo", "Mo", "Mo", "Mo", "Mo", "Mo", "Mo", "Mo", "Mo", "Mo", "Mo", "Mo", "Mo", "Mo", "Mo", "Mo", "Mo", "Mo", "Mo", "Mo", "Mo", "Mo", "Mo", "Mo", "Mo", "Mo", "Mo", "Mo", "Mo", "Mo", "Mo", "Mn"], "cell": [[8.912657, 0.0, 0.0], [4.456328, 7.718587, 0.0], [-1.931076, 0.771859, 22.430559]], "positions": [[-0.91041, 1.5725, 17.306008], [1.370737, 2.799706, 18.518506], [3.594539, 4.098856, 19.226805], [-0.833724, 1.526033, 20.22989], [1.366179, 2.802507, 21.110188], [3.600876, 4.08393, 22.027962], [1.082924, 0.738703, 0.508188], [3.308872, 2.01277, 1.398301], [5.531322, 3.306538, 2.327797], [1.085366, 0.718262, 3.279318], [3.307739, 2.014005, 3.969711], [5.631085, 3.12569, 5.166044], [1.27987, 2.93222, 16.074281], [5.74203, 8.067215, 15.346747], [3.482401, 1.662184, 14.370608], [1.280623, 2.929775, 13.48546], [5.734426, 8.078615, 12.574914], [3.497055, 1.65665, 11.659324], [1.276717, 2.938557, 10.744433], [1.276113, 0.366748, 9.834822], [3.498528, 1.664232, 8.94094], [1.275248, 2.941407, 8.016246], [1.266462, 0.384151, 7.087252], [3.498327, 1.665381, 6.377977], [1.32897, 5.446756, 17.315698], [3.578411, 6.674137, 18.520346], [5.819294, 7.950664, 19.224437], [1.369895, 5.3414, 20.228276], [3.612049, 6.65126, 21.126732], [5.826488, 7.938707, 22.027557], [3.303785, 4.585781, 0.507867], [5.548688, 5.865461, 1.407518], [7.759479, 7.165971, 2.327713], [3.312106, 4.576007, 3.278553], [5.537131, 5.872353, 3.972438], [7.859254, 6.985143, 5.166038], [3.51311, 6.785823, 16.042673], [3.516406, 4.211605, 15.349518], [5.738678, 5.502617, 14.414431], [3.525331, 6.779169, 13.459085], [3.509274, 4.224206, 12.575321], [5.73317, 5.510313, 11.665429], [3.51418, 6.792354, 10.731804], [3.504236, 4.225783, 9.834932], [5.728012, 5.522227, 8.940891], [3.503467, 6.800462, 8.014016], [3.494091, 4.242851, 7.086881], [5.727779, 5.523887, 6.379593], [3.562093, 1.574456, 17.294334], [5.824341, 2.80389, 18.549284], [8.045317, 4.098638, 19.229595], [3.576462, 1.524055, 20.230746], [5.822605, 2.82228, 21.135011], [8.052183, 4.084138, 22.028809], [5.524712, 0.738618, 0.507916], [7.76487, 2.025787, 1.409767], [9.987739, 3.306644, 2.328094], [5.538703, 0.718245, 3.279778], [7.764129, 2.015003, 3.973004], [10.088917, 3.125095, 5.166668], [5.740518, 2.91084, 16.072511], [10.194544, 8.074576, 15.070489], [7.986522, 1.661246, 14.369876], [5.737526, 2.948567, 13.468421], [10.188699, 8.084586, 12.483664], [7.968014, 1.656741, 11.659591], [5.733281, 2.949719, 10.734135], [5.732222, 0.367116, 9.828152], [7.956863, 1.664455, 8.941377], [5.731436, 2.941426, 8.013724], [5.721432, 0.384508, 7.080721], [7.956697, 1.664635, 6.38027], [5.782248, 5.43753, 17.302973], [8.060588, 6.668927, 18.53555], [10.280048, 7.950114, 19.515721], [5.823877, 5.375526, 20.182633], [8.033695, 6.651953, 21.131289], [10.284439, 7.939349, 22.125172], [7.759605, 4.594616, 0.500422], [9.981433, 5.865795, 1.408975], [12.215968, 7.166119, 2.337071], [7.76826, 4.576937, 3.282224], [9.991082, 5.872666, 3.972952], [12.317192, 6.98378, 5.169549], [7.976328, 6.792071, 16.059393], [7.965953, 4.213085, 15.352474], [10.191807, 5.481485, 14.368139], [7.949406, 6.779367, 13.464151], [7.959582, 4.224337, 12.575885], [10.188749, 5.502728, 11.659292], [7.951823, 6.792079, 10.733115], [7.960457, 4.225883, 9.835114], [10.183738, 5.521162, 8.941201], [7.959654, 6.800753, 8.013812], [7.950498, 4.24311, 7.085868], [10.183975, 5.523069, 6.379945], [5.778187, 0.293, 17.297566]]}, "relaxed_by_dft_angstrom": {"symbols": ["Mo", "Mo", "Mo", "Mo", "Mo", "Mo", "Mo", "Mo", "Mo", "Mo", "Mo", "Mo", "Mo", "Mo", "Mo", "Mo", "Mo", "Mo", "Mo", "Mo", "Mo", "Mo", "Mo", "Mo", "Mo", "Mo", "Mo", "Mo", "Mo", "Mo", "Mo", "Mo", "Mo", "Mo", "Mo", "Mo", "Mo", "Mo", "Mo", "Mo", "Mo", "Mo", "Mo", "Mo", "Mo", "Mo", "Mo", "Mo", "Mo", "Mo", "Mo", "Mo", "Mo", "Mo", "Mo", "Mo", "Mo", "Mo", "Mo", "Mo", "Mo", "Mo", "Mo", "Mo", "Mo", "Mo", "Mo", "Mo", "Mo", "Mo", "Mo", "Mo", "Mo", "Mo", "Mo", "Mo", "Mo", "Mo", "Mo", "Mo", "Mo", "Mo", "Mo", "Mo", "Mo", "Mo", "Mo", "Mo", "Mo", "Mo", "Mo", "Mo", "Mo", "Mo", "Mo", "Mo", "Mn"], "cell": [[8.912657, 0.0, 0.0], [4.456328, 7.718587, 0.0], [-1.931076, 0.771859, 22.430559]], "positions": [[-0.917147, 1.569907, 17.305961], [1.355435, 2.81792, 18.53643], [3.580798, 4.106205, 19.25113], [-0.851605, 1.540966, 20.235941], [1.357833, 2.817602, 21.129365], [3.5882, 4.100958, 22.036675], [1.068878, 0.756168, 0.520534], [3.299651, 2.02845, 1.411341], [5.520045, 3.323346, 2.340923], [1.074123, 0.733019, 3.295535], [3.300561, 2.030594, 3.978379], [5.629961, 3.128142, 5.166476], [1.290831, 2.913507, 16.059507], [5.749397, 8.061917, 15.33152], [3.498373, 1.642416, 14.362268], [1.290144, 2.918114, 13.465935], [5.744197, 8.068496, 12.566647], [3.508759, 1.64149, 11.648019], [1.285483, 2.92527, 10.732042], [1.285536, 0.354451, 9.824731], [3.50951, 1.651013, 8.934708], [1.282809, 2.927997, 8.006127], [1.272347, 0.372137, 7.073955], [3.504577, 1.652049, 6.378087], [1.324533, 5.45216, 17.303514], [3.582319, 6.683484, 18.5376], [5.810777, 7.96806, 19.25411], [1.357981, 5.365782, 20.232217], [3.606977, 6.662355, 21.148864], [5.81588, 7.95821, 22.036871], [3.293013, 4.60917, 0.521365], [5.535122, 5.884135, 1.415686], [7.750513, 7.186852, 2.340645], [3.301676, 4.59029, 3.29536], [5.531182, 5.888479, 3.979486], [7.857171, 6.986576, 5.167798], [3.53823, 6.758703, 16.034687], [3.519056, 4.198158, 15.330348], [5.747395, 5.488792, 14.383212], [3.537076, 6.767394, 13.44337], [3.515607, 4.208035, 12.56706], [5.743188, 5.496507, 11.641454], [3.522012, 6.779917, 10.728774], [3.51234, 4.211507, 9.824623], [5.735637, 5.510843, 8.933375], [3.511476, 6.787212, 8.007131], [3.499426, 4.229445, 7.073752], [5.733853, 5.510466, 6.378106], [3.56427, 1.570956, 17.308852], [5.807394, 2.834942, 18.557019], [8.041294, 4.105893, 19.249438], [3.569064, 1.539972, 20.240397], [5.815557, 2.839686, 21.152475], [8.044818, 4.100281, 22.03629], [5.517422, 0.756279, 0.519491], [7.756534, 2.036809, 1.415679], [9.980616, 3.323461, 2.342366], [5.529697, 0.731865, 3.292623], [7.754632, 2.03267, 3.980926], [10.087196, 3.128062, 5.165464], [5.752451, 2.91502, 16.055511], [10.203088, 8.062943, 15.060591], [7.992415, 1.641647, 14.358558], [5.745013, 2.940519, 13.447458], [10.198411, 8.070983, 12.495632], [7.976769, 1.641591, 11.647578], [5.742039, 2.935444, 10.728976], [5.741251, 0.353474, 9.820922], [7.96101, 1.651214, 8.935301], [5.739764, 2.927267, 8.003216], [5.727239, 0.370915, 7.0595], [7.966288, 1.64992, 6.378296], [5.779374, 5.438074, 17.299209], [8.029401, 6.681624, 18.549159], [10.270056, 7.963182, 19.527572], [5.813762, 5.389955, 20.209684], [8.02339, 6.662136, 21.151036], [10.274671, 7.955893, 22.106747], [7.749415, 4.614083, 0.530408], [9.97731, 5.883458, 1.416179], [12.206658, 7.184077, 2.350955], [7.759349, 4.590608, 3.294194], [9.98132, 5.89061, 3.981994], [12.318293, 6.983965, 5.176412], [7.970201, 6.760647, 16.046965], [7.978148, 4.199099, 15.328249], [10.202502, 5.470921, 14.355946], [7.954264, 6.768139, 13.44598], [7.972097, 4.208556, 12.567278], [10.198993, 5.49064, 11.64786], [7.961528, 6.779945, 10.728738], [7.97057, 4.211937, 9.824185], [10.191161, 5.513485, 8.936], [7.967704, 6.787121, 8.00425], [7.956807, 4.229621, 7.069862], [10.193262, 5.508528, 6.379622], [5.779403, 0.28949, 17.293208]]}}, {"cell": "clean Σ5(310) tilt boundary", "k_mesh": [4, 3, 2], "energy_eV": -536478.7036538422, "stress_GPa": [[3.341, 0.0, -0.0], [0.0, 1.9473, -0.0], [-0.0, -0.0, 0.4191]], "total_site_moment_bohr_magnetons": 0.0, "start_made_by": "relaxation in the learned potential PET-OMat", "start_angstrom": {"symbols": ["Mo", "Mo", "Mo", "Mo", "Mo", "Mo", "Mo", "Mo", "Mo", "Mo", "Mo", "Mo", "Mo", "Mo", "Mo", "Mo", "Mo", "Mo", "Mo", "Mo", "Mo", "Mo", "Mo", "Mo", "Mo", "Mo", "Mo", "Mo", "Mo", "Mo", "Mo", "Mo", "Mo", "Mo", "Mo", "Mo", "Mo", "Mo", "Mo", "Mo", "Mo", "Mo", "Mo", "Mo", "Mo", "Mo", "Mo", "Mo", "Mo", "Mo", "Mo", "Mo", "Mo", "Mo", "Mo", "Mo", "Mo", "Mo", "Mo", "Mo", "Mo", "Mo", "Mo", "Mo", "Mo", "Mo", "Mo", "Mo", "Mo", "Mo", "Mo", "Mo", "Mo", "Mo", "Mo", "Mo", "Mo", "Mo", "Mo", "Mo", "Mo", "Mo", "Mo", "Mo", "Mo", "Mo", "Mo", "Mo", "Mo", "Mo", "Mo", "Mo", "Mo", "Mo", "Mo", "Mo", "Mo", "Mo", "Mo", "Mo", "Mo", "Mo", "Mo", "Mo", "Mo", "Mo", "Mo", "Mo"], "cell": [[9.4533, 0.0, 0.0], [0.0, 9.964653, 0.0], [0.0, 0.0, 18.447028]], "positions": [[1.595761, 3.231498, 14.533209], [3.253524, 1.236072, 15.439747], [3.229547, 4.246029, 16.446156], [1.664673, 2.236497, 17.459469], [0.089123, 0.262707, 18.42249], [3.229547, 3.235501, 0.988775], [1.677974, 1.263132, 1.995184], [1.595761, 4.250032, 2.901722], [3.5426, 2.213315, 4.105708], [1.96705, 0.285889, 13.329222], [2.338338, 3.231498, 12.125236], [0.680576, 1.236072, 11.218698], [3.855652, 4.246029, 10.212289], [2.269427, 2.236497, 9.198976], [0.693877, 0.262707, 8.235955], [3.855652, 3.235501, 7.222642], [2.256126, 1.263132, 6.216233], [2.338338, 4.250032, 5.309695], [3.171311, 8.213825, 14.533209], [4.829074, 6.218399, 15.439747], [4.805097, 9.228356, 16.446156], [3.240223, 7.218823, 17.459469], [1.664673, 5.245033, 18.42249], [4.805097, 8.217828, 0.988775], [3.253524, 6.245458, 1.995184], [3.171311, 9.232358, 2.901722], [5.11815, 7.195641, 4.105708], [3.5426, 5.268216, 13.329222], [3.913888, 8.213825, 12.125236], [2.256126, 6.218399, 11.218698], [5.431202, 9.228356, 10.212289], [3.844977, 7.218823, 9.198976], [2.269427, 5.245033, 8.235955], [5.431202, 8.217828, 7.222642], [3.831676, 6.245458, 6.216233], [3.913888, 9.232358, 5.309695], [4.746861, 3.231498, 14.533209], [6.404624, 1.236072, 15.439747], [6.380647, 4.246029, 16.446156], [4.815773, 2.236497, 17.459469], [3.240223, 0.262707, 18.42249], [6.380647, 3.235501, 0.988775], [4.829074, 1.263132, 1.995184], [4.746861, 4.250032, 2.901722], [6.6937, 2.213315, 4.105708], [5.11815, 0.285889, 13.329222], [5.489438, 3.231498, 12.125236], [3.831676, 1.236072, 11.218698], [7.006752, 4.246029, 10.212289], [5.420527, 2.236497, 9.198976], [3.844977, 0.262707, 8.235955], [7.006752, 3.235501, 7.222642], [5.407226, 1.263132, 6.216233], [5.489438, 4.250032, 5.309695], [6.322411, 8.213825, 14.533209], [7.980174, 6.218399, 15.439747], [7.956197, 9.228356, 16.446156], [6.391323, 7.218823, 17.459469], [4.815773, 5.245033, 18.42249], [7.956197, 8.217828, 0.988775], [6.404624, 6.245458, 1.995184], [6.322411, 9.232358, 2.901722], [8.26925, 7.195641, 4.105708], [6.6937, 5.268216, 13.329222], [7.064988, 8.213825, 12.125236], [5.407226, 6.218399, 11.218698], [8.582302, 9.228356, 10.212289], [6.996077, 7.218823, 9.198976], [5.420527, 5.245033, 8.235955], [8.582302, 8.217828, 7.222642], [6.982776, 6.245458, 6.216233], [7.064988, 9.232358, 5.309695], [7.897961, 3.231498, 14.533209], [0.102424, 1.236072, 15.439747], [0.078447, 4.246029, 16.446156], [7.966873, 2.236497, 17.459469], [6.391323, 0.262707, 18.42249], [0.078447, 3.235501, 0.988775], [7.980174, 1.263132, 1.995184], [7.897961, 4.250032, 2.901722], [0.3915, 2.213315, 4.105708], [8.26925, 0.285889, 13.329222], [8.640538, 3.231498, 12.125236], [6.982776, 1.236072, 11.218698], [0.704552, 4.246029, 10.212289], [8.571627, 2.236497, 9.198976], [6.996077, 0.262707, 8.235955], [0.704552, 3.235501, 7.222642], [8.558326, 1.263132, 6.216233], [8.640538, 4.250032, 5.309695], [0.020211, 8.213825, 14.533209], [1.677974, 6.218399, 15.439747], [1.653997, 9.228356, 16.446156], [0.089123, 7.218823, 17.459469], [7.966873, 5.245033, 18.42249], [1.653997, 8.217828, 0.988775], [0.102424, 6.245458, 1.995184], [0.020211, 9.232358, 2.901722], [1.96705, 7.195641, 4.105708], [0.3915, 5.268216, 13.329222], [0.762788, 8.213825, 12.125236], [8.558326, 6.218399, 11.218698], [2.280102, 9.228356, 10.212289], [0.693877, 7.218823, 9.198976], [8.571627, 5.245033, 8.235955], [2.280102, 8.217828, 7.222642], [0.680576, 6.245458, 6.216233], [0.762788, 9.232358, 5.309695]]}, "relaxed_by_dft_angstrom": {"symbols": ["Mo", "Mo", "Mo", "Mo", "Mo", "Mo", "Mo", "Mo", "Mo", "Mo", "Mo", "Mo", "Mo", "Mo", "Mo", "Mo", "Mo", "Mo", "Mo", "Mo", "Mo", "Mo", "Mo", "Mo", "Mo", "Mo", "Mo", "Mo", "Mo", "Mo", "Mo", "Mo", "Mo", "Mo", "Mo", "Mo", "Mo", "Mo", "Mo", "Mo", "Mo", "Mo", "Mo", "Mo", "Mo", "Mo", "Mo", "Mo", "Mo", "Mo", "Mo", "Mo", "Mo", "Mo", "Mo", "Mo", "Mo", "Mo", "Mo", "Mo", "Mo", "Mo", "Mo", "Mo", "Mo", "Mo", "Mo", "Mo", "Mo", "Mo", "Mo", "Mo", "Mo", "Mo", "Mo", "Mo", "Mo", "Mo", "Mo", "Mo", "Mo", "Mo", "Mo", "Mo", "Mo", "Mo", "Mo", "Mo", "Mo", "Mo", "Mo", "Mo", "Mo", "Mo", "Mo", "Mo", "Mo", "Mo", "Mo", "Mo", "Mo", "Mo", "Mo", "Mo", "Mo", "Mo", "Mo", "Mo"], "cell": [[9.4533, 0.0, 0.0], [0.0, 9.964653, 0.0], [0.0, 0.0, 18.447028]], "positions": [[1.545399, 3.231397, 14.525687], [3.215386, 1.236383, 15.444027], [3.210681, 4.246553, 16.451432], [1.638104, 2.239576, 17.453276], [0.062554, 0.259628, 18.428683], [3.210681, 3.234977, 0.983498], [1.639836, 1.262821, 1.990903], [1.545399, 4.250133, 2.909244], [3.5426, 2.216938, 4.105708], [1.96705, 0.282266, 13.329222], [2.388701, 3.231397, 12.132758], [0.718713, 1.236383, 11.214417], [3.874518, 4.246553, 10.207012], [2.295996, 2.239576, 9.205169], [0.720446, 0.259628, 8.229762], [3.874518, 3.234977, 7.227918], [2.294263, 1.262821, 6.220513], [2.388701, 4.250133, 5.302173], [3.120949, 8.213724, 14.525687], [4.790936, 6.218709, 15.444027], [4.786231, 9.22888, 16.451432], [3.213654, 7.221902, 17.453276], [1.638104, 5.241955, 18.428683], [4.786231, 8.217304, 0.983498], [3.215386, 6.245147, 1.990903], [3.120949, 9.23246, 2.909244], [5.11815, 7.199264, 4.105708], [3.5426, 5.264593, 13.329222], [3.964251, 8.213724, 12.132758], [2.294263, 6.218709, 11.214417], [5.450068, 9.22888, 10.207012], [3.871546, 7.221902, 9.205169], [2.295996, 5.241955, 8.229762], [5.450068, 8.217304, 7.227918], [3.869813, 6.245147, 6.220513], [3.964251, 9.23246, 5.302173], [4.696499, 3.231397, 14.525687], [6.366486, 1.236383, 15.444027], [6.361781, 4.246553, 16.451432], [4.789204, 2.239576, 17.453276], [3.213654, 0.259628, 18.428683], [6.361781, 3.234977, 0.983498], [4.790936, 1.262821, 1.990903], [4.696499, 4.250133, 2.909244], [6.6937, 2.216938, 4.105708], [5.11815, 0.282266, 13.329222], [5.539801, 3.231397, 12.132758], [3.869813, 1.236383, 11.214417], [7.025618, 4.246553, 10.207012], [5.447096, 2.239576, 9.205169], [3.871546, 0.259628, 8.229762], [7.025618, 3.234977, 7.227918], [5.445363, 1.262821, 6.220513], [5.539801, 4.250133, 5.302173], [6.272049, 8.213724, 14.525687], [7.942036, 6.218709, 15.444027], [7.937331, 9.22888, 16.451432], [6.364754, 7.221902, 17.453276], [4.789204, 5.241955, 18.428683], [7.937331, 8.217304, 0.983498], [6.366486, 6.245147, 1.990903], [6.272049, 9.23246, 2.909244], [8.26925, 7.199264, 4.105708], [6.6937, 5.264593, 13.329222], [7.115351, 8.213724, 12.132758], [5.445363, 6.218709, 11.214417], [8.601168, 9.22888, 10.207012], [7.022646, 7.221902, 9.205169], [5.447096, 5.241955, 8.229762], [8.601168, 8.217304, 7.227918], [7.020913, 6.245147, 6.220513], [7.115351, 9.23246, 5.302173], [7.847599, 3.231397, 14.525687], [0.064286, 1.236383, 15.444027], [0.059581, 4.246553, 16.451432], [7.940304, 2.239576, 17.453276], [6.364754, 0.259628, 18.428683], [0.059581, 3.234977, 0.983498], [7.942036, 1.262821, 1.990903], [7.847599, 4.250133, 2.909244], [0.3915, 2.216938, 4.105708], [8.26925, 0.282266, 13.329222], [8.690901, 3.231397, 12.132758], [7.020913, 1.236383, 11.214417], [0.723418, 4.246553, 10.207012], [8.598196, 2.239576, 9.205169], [7.022646, 0.259628, 8.229762], [0.723418, 3.234977, 7.227918], [8.596463, 1.262821, 6.220513], [8.690901, 4.250133, 5.302173], [-0.030151, 8.213724, 14.525687], [1.639836, 6.218709, 15.444027], [1.635131, 9.22888, 16.451432], [0.062554, 7.221902, 17.453276], [7.940304, 5.241955, 18.428683], [1.635131, 8.217304, 0.983498], [0.064286, 6.245147, 1.990903], [-0.030151, 9.23246, 2.909244], [1.96705, 7.199264, 4.105708], [0.3915, 5.264593, 13.329222], [0.813151, 8.213724, 12.132758], [8.596463, 6.218709, 11.214417], [2.298968, 9.22888, 10.207012], [0.720446, 7.221902, 9.205169], [8.598196, 5.241955, 8.229762], [2.298968, 8.217304, 7.227918], [0.718713, 6.245147, 6.220513], [0.813151, 9.23246, 5.302173]]}}, {"cell": "Σ5(310) tilt boundary with one Mn", "site": "in place of one Mo, 0.1 Å from site 2, with like sites only 2.54 Å apart, 13 neighbours at 2.53–3.38 Å and the next at 4.00, +3.2 µB", "energy_from_the_grain_eV": -0.239, "dft_version": "0.2.0", "k_mesh": [4, 3, 2], "energy_eV": -535414.9944537504, "stress_GPa": [[3.6447, -0.0123, 0.0941], [-0.0123, 2.2895, -0.0192], [0.0941, -0.0192, 0.7825]], "total_site_moment_bohr_magnetons": 2.96, "start_made_by": "relaxation in the learned potential PET-OMat", "start_angstrom": {"symbols": ["Mo", "Mo", "Mo", "Mo", "Mo", "Mo", "Mo", "Mo", "Mo", "Mo", "Mo", "Mo", "Mo", "Mo", "Mo", "Mo", "Mo", "Mo", "Mo", "Mo", "Mo", "Mo", "Mo", "Mo", "Mo", "Mo", "Mo", "Mo", "Mo", "Mo", "Mo", "Mo", "Mo", "Mo", "Mo", "Mo", "Mo", "Mo", "Mo", "Mo", "Mo", "Mo", "Mo", "Mo", "Mo", "Mo", "Mo", "Mo", "Mo", "Mo", "Mo", "Mo", "Mo", "Mo", "Mo", "Mo", "Mo", "Mo", "Mo", "Mo", "Mo", "Mn", "Mo", "Mo", "Mo", "Mo", "Mo", "Mo", "Mo", "Mo", "Mo", "Mo", "Mo", "Mo", "Mo", "Mo", "Mo", "Mo", "Mo", "Mo", "Mo", "Mo", "Mo", "Mo", "Mo", "Mo", "Mo", "Mo", "Mo", "Mo", "Mo", "Mo", "Mo", "Mo", "Mo", "Mo", "Mo", "Mo", "Mo", "Mo", "Mo", "Mo", "Mo", "Mo", "Mo", "Mo", "Mo", "Mo"], "cell": [[9.4533, 0.0, 0.0], [0.0, 9.964653, 0.0], [0.0, 0.0, 18.447028]], "positions": [[1.551359, 3.228434, 14.536981], [3.222964, 1.230441, 15.46208], [3.220733, 4.240043, 16.466603], [1.651995, 2.2313, 17.471924], [0.074478, 0.253076, 18.44595], [3.222897, 3.226208, 1.00034], [1.66422, 1.252597, 2.013972], [1.55539, 4.249161, 2.913661], [3.543192, 2.215369, 4.111126], [1.968473, 0.283338, 13.339952], [2.381955, 3.237318, 12.138568], [0.712076, 1.243777, 11.219035], [3.867879, 4.256792, 10.211051], [2.28483, 2.249031, 9.210204], [0.704547, 0.267269, 8.228728], [3.863751, 3.251581, 7.231656], [2.275449, 1.275921, 6.229694], [2.381047, 4.26028, 5.307672], [3.126672, 8.212009, 14.534128], [4.797377, 6.214015, 15.458606], [4.797966, 9.221394, 16.473341], [3.225334, 7.215339, 17.464761], [1.649429, 5.235166, 18.441568], [4.817131, 8.214556, 1.014941], [3.230777, 6.243268, 2.004154], [3.161513, 9.221729, 2.913185], [5.137294, 7.273779, 4.091318], [3.544996, 5.263285, 13.338919], [3.959413, 8.220721, 12.135715], [2.289709, 6.227354, 11.222561], [5.442567, 9.237468, 10.206768], [3.863107, 7.232468, 9.20074], [2.286859, 5.254771, 8.233118], [5.441063, 8.237278, 7.21333], [3.865813, 6.263641, 6.203479], [3.939158, 9.257515, 5.314723], [4.703418, 3.226893, 14.540302], [6.37281, 1.229543, 15.465875], [6.370161, 4.240159, 16.468761], [4.802659, 2.22651, 17.484587], [3.235632, 0.251963, 18.453194], [6.370266, 3.220322, 1.005748], [4.848874, 1.206603, 2.053608], [4.70394, 4.247933, 2.91469], [6.686638, 2.207358, 4.099462], [5.120615, 0.283729, 13.341005], [5.534854, 3.238236, 12.1398], [3.864828, 1.244582, 11.222131], [7.0181, 4.256902, 10.209186], [5.437344, 2.25072, 9.20982], [3.859547, 0.272029, 8.236229], [7.015104, 3.24842, 7.228076], [5.429464, 1.277761, 6.230942], [5.534359, 4.264812, 5.303102], [6.276771, 8.212455, 14.535605], [7.947215, 6.214514, 15.457568], [7.947919, 9.223092, 16.469296], [6.375659, 7.217503, 17.47371], [4.801007, 5.237122, 18.445226], [7.941795, 8.21994, 1.008984], [6.378653, 6.258161, 2.018862], [6.348457, 9.207444, 2.825628], [8.265314, 7.200736, 4.099579], [6.69501, 5.265535, 13.339121], [7.109549, 8.221277, 12.135623], [5.442004, 6.227875, 11.217772], [8.591454, 9.235149, 10.202176], [7.013027, 7.234788, 9.196897], [5.438234, 5.258329, 8.227438], [8.573762, 8.233846, 7.200431], [7.007829, 6.270153, 6.208089], [7.062089, 9.264117, 5.162897], [7.851923, 3.228664, 14.537633], [0.070574, 1.231164, 15.459067], [0.067883, 4.240106, 16.464646], [7.951713, 2.231109, 17.475675], [6.379977, 0.245434, 18.462904], [0.071207, 3.227138, 0.99652], [7.955429, 1.242946, 2.02509], [7.855844, 4.244781, 2.914113], [0.388521, 2.218555, 4.110129], [8.269319, 0.285079, 13.338546], [8.683872, 3.237558, 12.138281], [7.015463, 1.242572, 11.211928], [0.715254, 4.255852, 10.210455], [8.587281, 2.247545, 9.204091], [7.011399, 0.262862, 8.204802], [0.710616, 3.243628, 7.230523], [8.56747, 1.261481, 6.208548], [8.682135, 4.256762, 5.304667], [-0.026879, 8.213145, 14.531479], [1.645672, 6.21527, 15.458485], [1.646903, 9.224521, 16.465876], [0.075133, 7.216308, 17.460871], [7.94922, 5.238569, 18.444042], [1.652693, 8.212459, 0.994844], [0.075356, 6.241164, 1.996075], [-0.022285, 9.22202, 2.909154], [1.96485, 7.204383, 4.11097], [0.392687, 5.264619, 13.338013], [0.805704, 8.220568, 12.134656], [8.591198, 6.227363, 11.217648], [2.289944, 9.236671, 10.209722], [0.707941, 7.231738, 9.203455], [8.587616, 5.256144, 8.228631], [2.283889, 8.22731, 7.229031], [0.7081, 6.255713, 6.22124], [0.792361, 9.243411, 5.304329]]}, "relaxed_by_dft_angstrom": {"symbols": ["Mo", "Mo", "Mo", "Mo", "Mo", "Mo", "Mo", "Mo", "Mo", "Mo", "Mo", "Mo", "Mo", "Mo", "Mo", "Mo", "Mo", "Mo", "Mo", "Mo", "Mo", "Mo", "Mo", "Mo", "Mo", "Mo", "Mo", "Mo", "Mo", "Mo", "Mo", "Mo", "Mo", "Mo", "Mo", "Mo", "Mo", "Mo", "Mo", "Mo", "Mo", "Mo", "Mo", "Mo", "Mo", "Mo", "Mo", "Mo", "Mo", "Mo", "Mo", "Mo", "Mo", "Mo", "Mo", "Mo", "Mo", "Mo", "Mo", "Mo", "Mo", "Mn", "Mo", "Mo", "Mo", "Mo", "Mo", "Mo", "Mo", "Mo", "Mo", "Mo", "Mo", "Mo", "Mo", "Mo", "Mo", "Mo", "Mo", "Mo", "Mo", "Mo", "Mo", "Mo", "Mo", "Mo", "Mo", "Mo", "Mo", "Mo", "Mo", "Mo", "Mo", "Mo", "Mo", "Mo", "Mo", "Mo", "Mo", "Mo", "Mo", "Mo", "Mo", "Mo", "Mo", "Mo", "Mo", "Mo"], "cell": [[9.4533, 0.0, 0.0], [0.0, 9.964653, 0.0], [0.0, 0.0, 18.447028]], "positions": [[1.545413, 3.231931, 14.533329], [3.220161, 1.239687, 15.456099], [3.211801, 4.248182, 16.462419], [1.641545, 2.240435, 17.466691], [0.067516, 0.263958, 18.436741], [3.211428, 3.23373, 0.997039], [1.650858, 1.257442, 2.006905], [1.543474, 4.253419, 2.915712], [3.542792, 2.215386, 4.108449], [1.96742, 0.285257, 13.336615], [2.387836, 3.235859, 12.140344], [0.716715, 1.239115, 11.217709], [3.875162, 4.250003, 10.212094], [2.295336, 2.241999, 9.211465], [0.718166, 0.261128, 8.229675], [3.875317, 3.239302, 7.230449], [2.285851, 1.269244, 6.226078], [2.389985, 4.251341, 5.305541], [3.125729, 8.219673, 14.536631], [4.796986, 6.219908, 15.455943], [4.7876, 9.232017, 16.458339], [3.212903, 7.222782, 17.460056], [1.636823, 5.248787, 18.436733], [4.785081, 8.211202, 0.98606], [3.220834, 6.246815, 1.995847], [3.152449, 9.227774, 2.90979], [5.11539, 7.203518, 4.139777], [3.541713, 5.268056, 13.340364], [3.970272, 8.215226, 12.142719], [2.292317, 6.221537, 11.218291], [5.45071, 9.232106, 10.213898], [3.873385, 7.22628, 9.205465], [2.293513, 5.247404, 8.236787], [5.452005, 8.225834, 7.227818], [3.869741, 6.248403, 6.211873], [3.968437, 9.242517, 5.298953], [4.696647, 3.234848, 14.530921], [6.369724, 1.235838, 15.466992], [6.361546, 4.247792, 16.459628], [4.791218, 2.237679, 17.464323], [3.218443, 0.260411, 18.441978], [6.35851, 3.241959, 0.998104], [4.809801, 1.260835, 2.008663], [4.695072, 4.266401, 2.920977], [6.683122, 2.192772, 4.091148], [5.119394, 0.289234, 13.336598], [5.539483, 3.238025, 12.139141], [3.867939, 1.238284, 11.21933], [7.0272, 4.250058, 10.20938], [5.448273, 2.243223, 9.212665], [3.87006, 0.26408, 8.234845], [7.026912, 3.237164, 7.231087], [5.437229, 1.268655, 6.233433], [5.542393, 4.242068, 5.303873], [6.271489, 8.218111, 14.530915], [7.945045, 6.220229, 15.456057], [7.937769, 9.234232, 16.452842], [6.364845, 7.222608, 17.463145], [4.790687, 5.239557, 18.439301], [7.951479, 8.214766, 0.971121], [6.373596, 6.276086, 2.014149], [6.329141, 9.239615, 2.882086], [8.258044, 7.203461, 4.113584], [6.695342, 5.265973, 13.335157], [7.119464, 8.217159, 12.140566], [5.443332, 6.221861, 11.216894], [8.60214, 9.228684, 10.208159], [7.022782, 7.226175, 9.206236], [5.445515, 5.247754, 8.230974], [8.59132, 8.226699, 7.213395], [7.011714, 6.244675, 6.220468], [7.09997, 9.238747, 5.289062], [7.844565, 3.232401, 14.528862], [0.068959, 1.239797, 15.453681], [0.05885, 4.248013, 16.459804], [7.942934, 2.242245, 17.460436], [6.366461, 0.250656, 18.470614], [0.063957, 3.2377, 0.993806], [7.958236, 1.27258, 1.98929], [7.839457, 4.247733, 2.919193], [0.38678, 2.223079, 4.113049], [8.271786, 0.286035, 13.334902], [8.691664, 3.233764, 12.139785], [7.019825, 1.239575, 11.219581], [0.724506, 4.249597, 10.210341], [8.59819, 2.240598, 9.209015], [7.02348, 0.263061, 8.232767], [0.722402, 3.2366, 7.229622], [8.582489, 1.258872, 6.214292], [8.688793, 4.249422, 5.302734], [-0.030975, 8.217182, 14.535019], [1.646597, 6.221254, 15.444412], [1.637506, 9.231124, 16.461539], [0.064968, 7.224159, 17.461808], [7.937507, 5.241619, 18.442475], [1.643355, 8.221587, 0.99649], [0.067948, 6.246693, 1.999053], [-0.046257, 9.23054, 2.908866], [1.964678, 7.197584, 4.110413], [0.392805, 5.264849, 13.334316], [0.816962, 8.215924, 12.140538], [8.594936, 6.220981, 11.216901], [2.298841, 9.230262, 10.215463], [0.720985, 7.224991, 9.209732], [8.595117, 5.247863, 8.231327], [2.294562, 8.221824, 7.227514], [0.717463, 6.24956, 6.224377], [0.824118, 9.236114, 5.294201]]}}, {"cell": "Σ5(310) tilt boundary with one Mn", "site": "in place of one Mo, 0.1 Å from site 3, 13 neighbours at 2.67–3.16 Å and the next at 4.04, +3.3 µB", "energy_from_the_grain_eV": -0.037, "dft_version": "0.2.0", "k_mesh": [4, 3, 2], "energy_eV": -535414.7940838403, "stress_GPa": [[3.6692, -0.0522, -0.0285], [-0.0522, 2.2688, 0.0834], [-0.0285, 0.0834, 0.6186]], "total_site_moment_bohr_magnetons": 2.84, "start_made_by": "relaxation in the learned potential PET-OMat", "start_angstrom": {"symbols": ["Mo", "Mo", "Mo", "Mo", "Mo", "Mo", "Mo", "Mo", "Mo", "Mo", "Mo", "Mo", "Mo", "Mo", "Mo", "Mo", "Mo", "Mo", "Mo", "Mo", "Mo", "Mo", "Mo", "Mo", "Mo", "Mo", "Mo", "Mo", "Mo", "Mo", "Mo", "Mo", "Mo", "Mo", "Mo", "Mo", "Mo", "Mo", "Mo", "Mo", "Mo", "Mo", "Mn", "Mo", "Mo", "Mo", "Mo", "Mo", "Mo", "Mo", "Mo", "Mo", "Mo", "Mo", "Mo", "Mo", "Mo", "Mo", "Mo", "Mo", "Mo", "Mo", "Mo", "Mo", "Mo", "Mo", "Mo", "Mo", "Mo", "Mo", "Mo", "Mo", "Mo", "Mo", "Mo", "Mo", "Mo", "Mo", "Mo", "Mo", "Mo", "Mo", "Mo", "Mo", "Mo", "Mo", "Mo", "Mo", "Mo", "Mo", "Mo", "Mo", "Mo", "Mo", "Mo", "Mo", "Mo", "Mo", "Mo", "Mo", "Mo", "Mo", "Mo", "Mo", "Mo", "Mo", "Mo", "Mo"], "cell": [[9.4533, 0.0, 0.0], [0.0, 9.964653, 0.0], [0.0, 0.0, 18.447028]], "positions": [[1.546664, 3.238526, 14.53398], [3.214103, 1.244129, 15.458478], [3.21218, 4.257422, 16.46366], [1.641049, 2.249289, 17.463285], [0.063993, 0.269458, 18.441936], [3.213483, 3.244319, 0.989066], [1.660018, 1.274106, 1.991765], [1.552462, 4.248313, 2.909], [3.587681, 2.138283, 4.067685], [1.969412, 0.284964, 13.337277], [2.391525, 3.230541, 12.139538], [0.72077, 1.234697, 11.218301], [3.878496, 4.24054, 10.20911], [2.29983, 2.233504, 9.206057], [0.723881, 0.255252, 8.232413], [3.881702, 3.224258, 7.220589], [2.301388, 1.253536, 6.214494], [2.414411, 4.224483, 5.286281], [3.123437, 8.222528, 14.538452], [4.789723, 6.227562, 15.456186], [4.78651, 9.241217, 16.466859], [3.214233, 7.236316, 17.471541], [1.636975, 5.256155, 18.439963], [4.779623, 8.249053, 0.999105], [3.223544, 6.25376, 2.010013], [3.124943, 9.268644, 2.920322], [5.116514, 7.212145, 4.106831], [3.54436, 5.267219, 13.338025], [3.967396, 8.212112, 12.142319], [2.296505, 6.21569, 11.217799], [5.45276, 9.224626, 10.213339], [3.874635, 7.215129, 9.210722], [2.301305, 5.23159, 8.22803], [5.452175, 8.209122, 7.235043], [3.875883, 6.233161, 6.222696], [3.948952, 9.211545, 5.319223], [4.69844, 3.238449, 14.536714], [6.364165, 1.244435, 15.456468], [6.361645, 4.255628, 16.465895], [4.789674, 2.247566, 17.471066], [3.223264, 0.277489, 18.450387], [6.352192, 3.233485, 0.995235], [4.784046, 1.298348, 1.914811], [4.699752, 4.216125, 2.904491], [6.694009, 2.222771, 4.114866], [5.120158, 0.285158, 13.338082], [5.542253, 3.230538, 12.140067], [3.871721, 1.234183, 11.218731], [7.029624, 4.241629, 10.210338], [5.451093, 2.233485, 9.205127], [3.874882, 0.253657, 8.232677], [7.03217, 3.229455, 7.225096], [5.444937, 1.251019, 6.209379], [5.547752, 4.2464, 5.297383], [6.273916, 8.222004, 14.537921], [7.940452, 6.22742, 15.45547], [7.937418, 9.23805, 16.465335], [6.363535, 7.234258, 17.470539], [4.788849, 5.254171, 18.444727], [7.923314, 8.238114, 1.006403], [6.364677, 6.264851, 2.011091], [6.201528, 9.314658, 2.923418], [8.262091, 7.207764, 4.104967], [6.694932, 5.267549, 13.338531], [7.118324, 8.212688, 12.141855], [5.447596, 6.216065, 11.218518], [8.603598, 9.225216, 10.21215], [7.026429, 7.216223, 9.210549], [5.452013, 5.2342, 8.23197], [8.600129, 8.211313, 7.229516], [7.02718, 6.240801, 6.223684], [7.105682, 9.227108, 5.294978], [7.848652, 3.239519, 14.534777], [0.062446, 1.244465, 15.455531], [0.059866, 4.256992, 16.463787], [7.936298, 2.249393, 17.465369], [6.362703, 0.270195, 18.440075], [0.057291, 3.242597, 0.991751], [7.921982, 1.275989, 1.993302], [7.844959, 4.25351, 2.909071], [0.40128, 2.215544, 4.108677], [8.27127, 0.284944, 13.337968], [8.693499, 3.23041, 12.139481], [7.022879, 1.234705, 11.218151], [0.727381, 4.241342, 10.20927], [8.602448, 2.234698, 9.20598], [7.025967, 0.254256, 8.230861], [0.732475, 3.228145, 7.222477], [8.597847, 1.256597, 6.217572], [8.701232, 4.248283, 5.299507], [-0.02687, 8.222486, 14.539764], [1.639018, 6.226754, 15.453431], [1.634199, 9.237452, 16.463965], [0.061342, 7.232357, 17.470009], [7.93912, 5.256199, 18.441641], [1.632773, 8.232115, 1.000525], [0.066413, 6.256701, 2.002917], [-0.044495, 9.251917, 2.91886], [1.966723, 7.205955, 4.109494], [0.392904, 5.267338, 13.338089], [0.816153, 8.212278, 12.142325], [8.598549, 6.216476, 11.217974], [2.301492, 9.224746, 10.21361], [0.723249, 7.216071, 9.209151], [8.603639, 5.235109, 8.23036], [2.295574, 8.20577, 7.237914], [0.7285, 6.235704, 6.220336], [0.809049, 9.226341, 5.310329]]}, "relaxed_by_dft_angstrom": {"symbols": ["Mo", "Mo", "Mo", "Mo", "Mo", "Mo", "Mo", "Mo", "Mo", "Mo", "Mo", "Mo", "Mo", "Mo", "Mo", "Mo", "Mo", "Mo", "Mo", "Mo", "Mo", "Mo", "Mo", "Mo", "Mo", "Mo", "Mo", "Mo", "Mo", "Mo", "Mo", "Mo", "Mo", "Mo", "Mo", "Mo", "Mo", "Mo", "Mo", "Mo", "Mo", "Mo", "Mn", "Mo", "Mo", "Mo", "Mo", "Mo", "Mo", "Mo", "Mo", "Mo", "Mo", "Mo", "Mo", "Mo", "Mo", "Mo", "Mo", "Mo", "Mo", "Mo", "Mo", "Mo", "Mo", "Mo", "Mo", "Mo", "Mo", "Mo", "Mo", "Mo", "Mo", "Mo", "Mo", "Mo", "Mo", "Mo", "Mo", "Mo", "Mo", "Mo", "Mo", "Mo", "Mo", "Mo", "Mo", "Mo", "Mo", "Mo", "Mo", "Mo", "Mo", "Mo", "Mo", "Mo", "Mo", "Mo", "Mo", "Mo", "Mo", "Mo", "Mo", "Mo", "Mo", "Mo", "Mo", "Mo"], "cell": [[9.4533, 0.0, 0.0], [0.0, 9.964653, 0.0], [0.0, 0.0, 18.447028]], "positions": [[1.544803, 3.240367, 14.531193], [3.216286, 1.245367, 15.449813], [3.209822, 4.25622, 16.453783], [1.636608, 2.249842, 17.45632], [0.063528, 0.270672, 18.43965], [3.197589, 3.258814, 0.976791], [1.669727, 1.274934, 1.990691], [1.54705, 4.247173, 2.915144], [3.548763, 2.179774, 4.14166], [1.965994, 0.282715, 13.337462], [2.392649, 3.231287, 12.140686], [0.718421, 1.235219, 11.219577], [3.879053, 4.242993, 10.212862], [2.300835, 2.235093, 9.208418], [0.723213, 0.256627, 8.236521], [3.883369, 3.230239, 7.229553], [2.293856, 1.256043, 6.220828], [2.405736, 4.224958, 5.292604], [3.12291, 8.220885, 14.536029], [4.791656, 6.226726, 15.45204], [4.784812, 9.23729, 16.459377], [3.21534, 7.230455, 17.467685], [1.634122, 5.255234, 18.435911], [4.778487, 8.253681, 1.003522], [3.225664, 6.246355, 2.010432], [3.105611, 9.249641, 2.933904], [5.118734, 7.201931, 4.102123], [3.54213, 5.267957, 13.334813], [3.968229, 8.214201, 12.142479], [2.294701, 6.215555, 11.216507], [5.453444, 9.227219, 10.213804], [3.874981, 7.218038, 9.211121], [2.301203, 5.235398, 8.229327], [5.454395, 8.212272, 7.23533], [3.872178, 6.238781, 6.224673], [3.96071, 9.211624, 5.312799], [4.696003, 3.236276, 14.536284], [6.366505, 1.245648, 15.446819], [6.359475, 4.256318, 16.451078], [4.790276, 2.242154, 17.476333], [3.20851, 0.266919, 18.433263], [6.366806, 3.257651, 0.974354], [4.804174, 1.302333, 1.944188], [4.706393, 4.202397, 2.899655], [6.706656, 2.230319, 4.122564], [5.117178, 0.282273, 13.336322], [5.543566, 3.23324, 12.140748], [3.870051, 1.234597, 11.21875], [7.029428, 4.243637, 10.212925], [5.451551, 2.236956, 9.207487], [3.875456, 0.25667, 8.232464], [7.030732, 3.235272, 7.228895], [5.443337, 1.255141, 6.213555], [5.545542, 4.255754, 5.301152], [6.272341, 8.220934, 14.534803], [7.941364, 6.227318, 15.455759], [7.938222, 9.23479, 16.459139], [6.363151, 7.227585, 17.464407], [4.787431, 5.259591, 18.440079], [7.930844, 8.225317, 1.000255], [6.368235, 6.255437, 2.002414], [6.242177, 9.248154, 2.937189], [8.263167, 7.204284, 4.105394], [6.693464, 5.270902, 13.333794], [7.120031, 8.216239, 12.143033], [5.444951, 6.218335, 11.218004], [8.603452, 9.227699, 10.213178], [7.026888, 7.220224, 9.21221], [5.452403, 5.238978, 8.233915], [8.603199, 8.212866, 7.231932], [7.023808, 6.242867, 6.227052], [7.113255, 9.231731, 5.302029], [7.845746, 3.240697, 14.531277], [0.065497, 1.243681, 15.454875], [0.057301, 4.255574, 16.45938], [7.939767, 2.246332, 17.457418], [6.375707, 0.259648, 18.420243], [0.058051, 3.240519, 0.988311], [7.914177, 1.26895, 1.995535], [7.84756, 4.249625, 2.911663], [0.394889, 2.208566, 4.104499], [8.267512, 0.287045, 13.338009], [8.695014, 3.232898, 12.139712], [7.020124, 1.236265, 11.218995], [0.727502, 4.243964, 10.213165], [8.601819, 2.238339, 9.210559], [7.025916, 0.259572, 8.233061], [0.730498, 3.232455, 7.230417], [8.597631, 1.261579, 6.227187], [8.708797, 4.246486, 5.297844], [-0.030176, 8.219121, 14.528249], [1.641256, 6.226716, 15.453066], [1.63184, 9.2364, 16.458961], [0.064291, 7.236338, 17.463259], [7.938408, 5.250338, 18.436588], [1.635505, 8.226701, 1.001956], [0.068885, 6.25299, 1.998231], [-0.039593, 9.247947, 2.915953], [1.962281, 7.198534, 4.113518], [0.390587, 5.269666, 13.335099], [0.817584, 8.212047, 12.142572], [8.595752, 6.218001, 11.217674], [2.302028, 9.226236, 10.213576], [0.723545, 7.218997, 9.211401], [8.602888, 5.239426, 8.232247], [2.298098, 8.21147, 7.235873], [0.7228, 6.241689, 6.226897], [0.80765, 9.22562, 5.307994]]}}, {"cell": "Σ5(310) tilt boundary with one Mn", "site": "in place of one Mo, 0.0 Å from site 4, 14 neighbours at 2.67–3.31 Å and the next at 4.32, +3.3 µB", "energy_from_the_grain_eV": 0.137, "dft_version": "0.2.0", "k_mesh": [4, 3, 2], "energy_eV": -535414.6185675833, "stress_GPa": [[3.6345, -0.0174, 0.0352], [-0.0174, 2.2619, -0.0228], [0.0352, -0.0228, 0.7502]], "total_site_moment_bohr_magnetons": 3.04, "start_made_by": "relaxation in the learned potential PET-OMat", "start_angstrom": {"symbols": ["Mo", "Mo", "Mo", "Mo", "Mo", "Mo", "Mo", "Mo", "Mo", "Mo", "Mo", "Mo", "Mo", "Mo", "Mo", "Mo", "Mo", "Mo", "Mo", "Mo", "Mn", "Mo", "Mo", "Mo", "Mo", "Mo", "Mo", "Mo", "Mo", "Mo", "Mo", "Mo", "Mo", "Mo", "Mo", "Mo", "Mo", "Mo", "Mo", "Mo", "Mo", "Mo", "Mo", "Mo", "Mo", "Mo", "Mo", "Mo", "Mo", "Mo", "Mo", "Mo", "Mo", "Mo", "Mo", "Mo", "Mo", "Mo", "Mo", "Mo", "Mo", "Mo", "Mo", "Mo", "Mo", "Mo", "Mo", "Mo", "Mo", "Mo", "Mo", "Mo", "Mo", "Mo", "Mo", "Mo", "Mo", "Mo", "Mo", "Mo", "Mo", "Mo", "Mo", "Mo", "Mo", "Mo", "Mo", "Mo", "Mo", "Mo", "Mo", "Mo", "Mo", "Mo", "Mo", "Mo", "Mo", "Mo", "Mo", "Mo", "Mo", "Mo", "Mo", "Mo", "Mo", "Mo", "Mo", "Mo"], "cell": [[9.4533, 0.0, 0.0], [0.0, 9.964653, 0.0], [0.0, 0.0, 18.447028]], "positions": [[1.552396, 3.232484, 14.532269], [3.234307, 1.222561, 15.460885], [3.2154, 4.250254, 16.454134], [1.645675, 2.238033, 17.455039], [0.064451, 0.261167, 18.429892], [3.214321, 3.236513, 0.982667], [1.643754, 1.265266, 1.99259], [1.547665, 4.25342, 2.908915], [3.544108, 2.218093, 4.106531], [1.98069, 0.279275, 13.349833], [2.387874, 3.234573, 12.14057], [0.720085, 1.237121, 11.226978], [3.873512, 4.246964, 10.213016], [2.295018, 2.239568, 9.212336], [0.719905, 0.259818, 8.238636], [3.873726, 3.235539, 7.23208], [2.294734, 1.263401, 6.225527], [2.388997, 4.250908, 5.304997], [3.154145, 8.233321, 14.554495], [4.791987, 6.239872, 15.455848], [4.772, 9.230531, 16.486208], [3.223682, 7.234761, 17.452897], [1.641166, 5.245485, 18.427445], [4.787698, 8.228076, 0.962585], [3.218999, 6.250804, 1.988511], [3.12535, 9.234643, 2.90883], [5.118505, 7.202284, 4.102553], [3.542715, 5.272874, 13.340616], [3.960687, 8.211717, 12.156074], [2.291886, 6.220012, 11.221225], [5.449378, 9.228922, 10.219418], [3.870765, 7.223944, 9.215355], [2.29531, 5.243003, 8.23555], [5.449368, 8.218564, 7.233859], [3.870674, 6.246607, 6.225371], [3.963876, 9.233614, 5.306346], [4.699493, 3.227498, 14.535837], [6.363996, 1.22875, 15.453816], [6.362474, 4.250855, 16.454379], [4.79216, 2.216237, 17.448249], [3.221071, 0.258483, 18.428168], [6.363334, 3.235735, 0.982344], [4.793725, 1.263542, 1.986835], [4.698076, 4.252918, 2.908176], [6.694318, 2.218402, 4.106308], [5.121406, 0.29025, 13.337452], [5.538028, 3.237523, 12.140023], [3.87145, 1.236769, 11.225661], [7.024666, 4.247681, 10.214151], [5.446762, 2.239838, 9.211947], [3.871178, 0.260077, 8.238425], [7.024946, 3.23562, 7.232326], [5.445661, 1.263381, 6.225908], [5.539868, 4.251211, 5.304536], [6.261203, 8.236018, 14.561882], [7.94027, 6.230453, 15.446286], [7.922346, 9.235877, 16.460963], [6.361643, 7.23471, 17.452013], [4.791889, 5.244542, 18.425618], [7.935688, 8.221848, 0.981658], [6.367589, 6.250719, 1.988254], [6.273332, 9.23493, 2.906497], [8.270786, 7.20105, 4.107625], [6.690639, 5.272091, 13.340587], [7.109243, 8.215121, 12.164948], [5.442093, 6.222346, 11.221488], [8.599415, 9.229577, 10.220353], [7.02184, 7.224339, 9.217015], [5.446495, 5.243103, 8.235558], [8.600054, 8.218621, 7.234269], [7.021197, 6.246854, 6.226118], [7.114922, 9.233236, 5.304186], [7.850687, 3.236575, 14.534203], [0.070086, 1.238437, 15.451761], [0.062665, 4.251417, 16.455284], [7.938123, 2.238086, 17.455267], [6.357338, 0.256274, 18.422435], [0.061786, 3.238623, 0.984043], [7.945453, 1.265976, 1.993647], [7.848063, 4.253605, 2.909356], [0.392564, 2.218093, 4.106391], [8.2692, 0.288575, 13.342059], [8.689236, 3.232025, 12.140497], [7.019685, 1.237376, 11.22427], [0.72196, 4.247076, 10.21346], [8.598148, 2.23937, 9.212606], [7.022499, 0.259638, 8.238513], [0.722577, 3.235331, 7.23243], [8.596629, 1.263121, 6.225561], [8.690806, 4.250965, 5.305206], [-0.024419, 8.223595, 14.536982], [1.647835, 6.230586, 15.4435], [1.655025, 9.234839, 16.461673], [0.066452, 7.227436, 17.45317], [7.942908, 5.244899, 18.428542], [1.64084, 8.22138, 0.982299], [0.066363, 6.249821, 1.98951], [-0.027659, 9.235351, 2.908888], [1.969268, 7.201653, 4.106981], [0.390756, 5.265177, 13.339719], [0.813192, 8.213285, 12.145183], [8.592343, 6.222089, 11.224964], [2.298804, 9.229809, 10.218039], [0.718733, 7.223269, 9.213689], [8.597546, 5.243262, 8.23631], [2.298178, 8.218325, 7.23392], [0.71905, 6.246098, 6.225454], [0.812972, 9.23318, 5.306365]]}, "relaxed_by_dft_angstrom": {"symbols": ["Mo", "Mo", "Mo", "Mo", "Mo", "Mo", "Mo", "Mo", "Mo", "Mo", "Mo", "Mo", "Mo", "Mo", "Mo", "Mo", "Mo", "Mo", "Mo", "Mo", "Mn", "Mo", "Mo", "Mo", "Mo", "Mo", "Mo", "Mo", "Mo", "Mo", "Mo", "Mo", "Mo", "Mo", "Mo", "Mo", "Mo", "Mo", "Mo", "Mo", "Mo", "Mo", "Mo", "Mo", "Mo", "Mo", "Mo", "Mo", "Mo", "Mo", "Mo", "Mo", "Mo", "Mo", "Mo", "Mo", "Mo", "Mo", "Mo", "Mo", "Mo", "Mo", "Mo", "Mo", "Mo", "Mo", "Mo", "Mo", "Mo", "Mo", "Mo", "Mo", "Mo", "Mo", "Mo", "Mo", "Mo", "Mo", "Mo", "Mo", "Mo", "Mo", "Mo", "Mo", "Mo", "Mo", "Mo", "Mo", "Mo", "Mo", "Mo", "Mo", "Mo", "Mo", "Mo", "Mo", "Mo", "Mo", "Mo", "Mo", "Mo", "Mo", "Mo", "Mo", "Mo", "Mo", "Mo", "Mo"], "cell": [[9.4533, 0.0, 0.0], [0.0, 9.964653, 0.0], [0.0, 0.0, 18.447028]], "positions": [[1.545223, 3.238317, 14.532689], [3.22208, 1.24741, 15.440453], [3.211391, 4.252023, 16.452268], [1.639033, 2.240835, 17.457401], [0.059545, 0.259821, 18.432693], [3.210255, 3.239158, 0.984444], [1.641788, 1.264568, 1.997863], [1.545229, 4.248292, 2.913127], [3.541412, 2.215485, 4.107933], [1.976684, 0.280705, 13.340801], [2.39725, 3.236423, 12.145454], [0.72172, 1.238829, 11.222487], [3.878806, 4.248447, 10.217439], [2.299624, 2.241904, 9.214355], [0.723944, 0.262936, 8.236884], [3.877586, 3.238908, 7.232504], [2.293187, 1.265132, 6.226856], [2.393075, 4.253201, 5.303726], [3.12067, 8.21522, 14.523964], [4.787513, 6.24616, 15.469215], [4.768611, 9.226028, 16.479865], [3.200973, 7.213275, 17.468981], [1.636225, 5.245156, 18.433853], [4.781439, 8.22499, 0.958551], [3.219024, 6.24641, 1.999882], [3.121645, 9.231299, 2.916906], [5.113005, 7.202475, 4.100369], [3.546022, 5.279257, 13.336414], [3.967035, 8.213053, 12.1438], [2.294495, 6.221494, 11.221038], [5.454966, 9.231197, 10.214545], [3.874562, 7.224195, 9.213153], [2.298128, 5.245191, 8.236114], [5.453272, 8.220804, 7.232231], [3.869613, 6.248063, 6.226845], [3.96746, 9.23577, 5.305989], [4.700598, 3.243012, 14.533185], [6.382468, 1.242979, 15.429634], [6.359135, 4.246887, 16.454091], [4.789018, 2.206602, 17.441213], [3.201235, 0.271317, 18.451356], [6.359676, 3.23625, 0.98601], [4.79387, 1.261505, 1.991596], [4.69375, 4.247302, 2.912792], [6.687432, 2.214246, 4.106711], [5.121513, 0.278304, 13.351586], [5.54745, 3.236586, 12.142473], [3.872691, 1.236498, 11.227964], [7.029111, 4.247757, 10.21512], [5.450068, 2.241396, 9.21384], [3.874021, 0.262438, 8.23774], [7.02834, 3.238348, 7.23212], [5.444123, 1.266517, 6.227841], [5.544821, 4.252723, 5.302454], [6.274945, 8.207352, 14.52507], [7.940636, 6.22925, 15.448673], [7.912312, 9.235181, 16.455937], [6.374582, 7.216475, 17.456438], [4.788156, 5.236617, 18.433243], [7.933479, 8.218685, 0.988045], [6.36676, 6.246017, 1.997428], [6.270491, 9.229491, 2.909668], [8.268413, 7.19973, 4.111157], [6.693412, 5.272218, 13.338369], [7.119673, 8.216761, 12.154772], [5.446661, 6.221475, 11.218723], [8.605038, 9.232432, 10.214063], [7.026228, 7.225055, 9.214049], [5.44991, 5.244187, 8.235106], [8.604096, 8.220859, 7.231968], [7.02046, 6.249101, 6.226951], [7.118127, 9.233706, 5.300301], [7.852964, 3.244264, 14.535076], [0.072881, 1.241246, 15.453914], [0.058519, 4.250654, 16.458142], [7.937099, 2.238571, 17.455868], [6.366746, 0.265842, 18.436983], [0.056655, 3.23137, 0.988412], [7.947647, 1.263363, 1.996118], [7.843105, 4.248044, 2.913376], [0.389205, 2.2189, 4.113726], [8.273006, 0.294077, 13.342161], [8.69642, 3.231742, 12.141878], [7.02291, 1.235623, 11.220428], [0.726402, 4.248491, 10.215606], [8.601822, 2.24249, 9.211866], [7.024994, 0.262813, 8.235052], [0.726214, 3.238421, 7.232435], [8.595252, 1.265874, 6.227699], [8.695234, 4.25197, 5.304026], [-0.031141, 8.223795, 14.532547], [1.640901, 6.225892, 15.447905], [1.660664, 9.233429, 16.455936], [0.061865, 7.226766, 17.454905], [7.939983, 5.243347, 18.434327], [1.632561, 8.218826, 0.988676], [0.065265, 6.246699, 1.990738], [-0.029731, 9.234261, 2.910999], [1.966291, 7.19996, 4.108445], [0.390739, 5.27118, 13.33561], [0.812707, 8.218629, 12.143023], [8.596712, 6.220895, 11.219306], [2.303542, 9.23122, 10.214501], [0.7239, 7.225103, 9.212248], [8.601136, 5.245007, 8.234296], [2.301781, 8.220103, 7.232806], [0.71861, 6.247754, 6.227723], [0.815708, 9.234501, 5.306583]]}}, {"cell": "Σ5(310) tilt boundary with one Mn", "site": "interstitial, 9 neighbours at 2.25–2.86 Å and the next at 3.73", "energy_from_the_grain_eV": 0.692, "dft_version": "0.2.0", "k_mesh": [4, 3, 2], "energy_eV": -540381.5953598131, "stress_GPa": [[1.8008, -0.0, 0.5991], [-0.0, 0.9819, -0.0], [0.5991, -0.0, -1.6937]], "total_site_moment_bohr_magnetons": 0.0, "start_made_by": "relaxation in the learned potential PET-OMat", "start_angstrom": {"symbols": ["Mo", "Mo", "Mo", "Mo", "Mo", "Mo", "Mo", "Mo", "Mo", "Mo", "Mo", "Mo", "Mo", "Mo", "Mo", "Mo", "Mo", "Mo", "Mo", "Mo", "Mo", "Mo", "Mo", "Mo", "Mo", "Mo", "Mo", "Mo", "Mo", "Mo", "Mo", "Mo", "Mo", "Mo", "Mo", "Mo", "Mo", "Mo", "Mo", "Mo", "Mo", "Mo", "Mo", "Mo", "Mo", "Mo", "Mo", "Mo", "Mo", "Mo", "Mo", "Mo", "Mo", "Mo", "Mo", "Mo", "Mo", "Mo", "Mo", "Mo", "Mo", "Mo", "Mo", "Mo", "Mo", "Mo", "Mo", "Mo", "Mo", "Mo", "Mo", "Mo", "Mo", "Mo", "Mo", "Mo", "Mo", "Mo", "Mo", "Mo", "Mo", "Mo", "Mo", "Mo", "Mo", "Mo", "Mo", "Mo", "Mo", "Mo", "Mo", "Mo", "Mo", "Mo", "Mo", "Mo", "Mo", "Mo", "Mo", "Mo", "Mo", "Mo", "Mo", "Mo", "Mo", "Mo", "Mo", "Mo", "Mn"], "cell": [[9.4533, 0.0, 0.0], [0.0, 9.964653, 0.0], [0.0, 0.0, 18.447028]], "positions": [[1.565501, 3.238328, 14.530353], [3.240219, 1.245287, 15.432701], [3.236538, 4.255325, 16.448967], [1.673811, 2.248665, 17.446149], [0.111895, 0.271115, 18.404487], [3.237352, 3.25817, 0.972856], [1.695044, 1.267729, 1.987229], [1.567777, 4.26077, 2.91198], [3.513759, 2.215568, 4.145244], [1.96698, 0.285518, 13.336233], [2.370574, 3.240452, 12.142997], [0.695861, 1.245159, 11.238384], [3.850727, 4.25348, 10.223684], [2.261378, 2.249433, 9.233612], [0.673823, 0.271115, 8.264884], [3.832309, 3.256459, 7.255655], [2.227628, 1.293077, 6.26578], [2.351896, 4.275397, 5.317035], [3.141461, 8.218787, 14.529124], [4.814707, 6.223651, 15.440036], [4.81489, 9.237588, 16.438637], [3.246136, 7.223534, 17.445139], [1.673747, 5.248427, 18.425583], [4.832811, 8.220064, 0.945026], [3.2469, 6.25204, 2.004521], [3.169434, 9.22291, 2.855742], [5.119509, 7.300091, 4.111171], [3.542921, 5.274529, 13.336484], [3.946332, 8.216723, 12.143838], [2.271401, 6.222353, 11.233135], [5.424127, 9.237588, 10.230733], [3.839578, 7.218976, 9.235781], [2.262545, 5.239079, 8.251877], [5.406205, 8.220064, 7.277316], [3.854028, 6.242809, 6.230491], [3.718229, 9.15479, 5.501433], [4.71333, 3.242404, 14.522867], [6.392535, 1.246106, 15.425558], [6.388289, 4.25348, 16.445686], [4.823232, 2.257656, 17.419617], [3.246402, 0.267622, 18.405645], [6.406708, 3.256459, 0.966687], [4.832369, 1.311815, 1.864801], [4.723917, 4.247625, 2.909594], [6.725259, 2.215568, 4.077098], [5.119509, 0.284572, 13.334685], [5.525688, 3.242404, 12.146504], [3.846481, 1.246106, 11.243812], [7.002478, 4.255325, 10.220403], [5.415786, 2.257656, 9.249754], [3.826572, 0.271291, 8.287967], [7.001664, 3.25817, 7.249485], [5.406647, 1.311815, 6.35754], [5.515101, 4.247625, 5.312749], [6.292686, 8.216723, 14.525533], [7.967615, 6.222353, 15.436235], [7.969936, 9.238042, 16.42592], [6.39944, 7.218976, 17.43359], [4.821813, 5.248032, 18.425295], [8.030064, 8.194438, 0.904383], [6.384988, 6.242809, 1.991851], [6.520789, 9.15479, 2.72091], [8.28511, 7.210773, 4.10913], [6.696096, 5.274529, 13.332887], [7.097557, 8.218787, 12.140247], [5.424309, 6.223651, 11.229334], [8.572292, 9.235827, 10.228253], [6.992883, 7.223534, 9.224232], [5.417206, 5.248032, 8.244076], [8.551391, 8.21808, 7.256327], [6.992117, 6.25204, 6.217821], [7.069584, 9.22291, 5.366601], [7.868444, 3.240452, 14.526374], [0.089855, 1.245159, 15.430985], [0.087493, 4.254349, 16.446799], [7.97764, 2.249433, 17.435759], [6.412446, 0.271291, 18.381404], [0.099614, 3.248366, 0.976917], [8.011388, 1.293077, 1.956562], [7.887122, 4.275397, 2.905308], [0.392859, 2.209003, 4.111171], [8.272037, 0.285518, 13.333138], [8.673517, 3.238328, 12.139018], [6.998797, 1.245287, 11.236669], [0.698223, 4.254349, 10.22257], [8.565207, 2.248665, 9.223222], [6.992616, 0.267622, 8.263726], [0.686103, 3.248366, 7.245425], [8.543972, 1.267729, 6.235113], [8.671241, 4.26077, 5.310363], [-0.006327, 8.216931, 14.531097], [1.667442, 6.221521, 15.435881], [1.666725, 9.235827, 16.441117], [0.105651, 7.220112, 17.442627], [7.976474, 5.239079, 18.417494], [1.687626, 8.21808, 0.966015], [0.097975, 6.242691, 1.991634], [0.040611, 9.236771, 2.891949], [1.953907, 7.210773, 4.113213], [0.392859, 5.26932, 13.334685], [0.792045, 8.216931, 12.138274], [8.571574, 6.221521, 11.233489], [2.26908, 9.238042, 10.24345], [0.680067, 7.220112, 9.226743], [8.565272, 5.248427, 8.243788], [2.208952, 8.194438, 7.317959], [0.687741, 6.242691, 6.230707], [0.745107, 9.236771, 5.330394], [5.119509, 0.280442, 4.111171]]}, "relaxed_by_dft_angstrom": {"symbols": ["Mo", "Mo", "Mo", "Mo", "Mo", "Mo", "Mo", "Mo", "Mo", "Mo", "Mo", "Mo", "Mo", "Mo", "Mo", "Mo", "Mo", "Mo", "Mo", "Mo", "Mo", "Mo", "Mo", "Mo", "Mo", "Mo", "Mo", "Mo", "Mo", "Mo", "Mo", "Mo", "Mo", "Mo", "Mo", "Mo", "Mo", "Mo", "Mo", "Mo", "Mo", "Mo", "Mo", "Mo", "Mo", "Mo", "Mo", "Mo", "Mo", "Mo", "Mo", "Mo", "Mo", "Mo", "Mo", "Mo", "Mo", "Mo", "Mo", "Mo", "Mo", "Mo", "Mo", "Mo", "Mo", "Mo", "Mo", "Mo", "Mo", "Mo", "Mo", "Mo", "Mo", "Mo", "Mo", "Mo", "Mo", "Mo", "Mo", "Mo", "Mo", "Mo", "Mo", "Mo", "Mo", "Mo", "Mo", "Mo", "Mo", "Mo", "Mo", "Mo", "Mo", "Mo", "Mo", "Mo", "Mo", "Mo", "Mo", "Mo", "Mo", "Mo", "Mo", "Mo", "Mo", "Mo", "Mo", "Mo", "Mn"], "cell": [[9.4533, 0.0, 0.0], [0.0, 9.964653, 0.0], [0.0, 0.0, 18.447028]], "positions": [[1.563592, 3.243536, 14.528852], [3.242473, 1.246585, 15.424015], [3.233036, 4.25478, 16.451544], [1.671014, 2.248439, 17.440037], [0.109193, 0.271478, 18.396999], [3.235742, 3.258251, 0.974527], [1.693606, 1.26943, 1.975122], [1.574812, 4.249855, 2.917059], [3.524097, 2.198018, 4.144962], [1.966733, 0.287806, 13.337514], [2.372716, 3.24464, 12.147777], [0.694221, 1.249588, 11.239374], [3.852979, 4.254362, 10.224472], [2.265072, 2.249091, 9.239755], [0.676524, 0.271478, 8.272371], [3.835558, 3.254774, 7.25529], [2.226581, 1.298689, 6.278744], [2.357712, 4.274175, 5.32002], [3.137993, 8.217405, 14.52986], [4.816041, 6.222647, 15.441751], [4.81061, 9.237797, 16.430854], [3.242472, 7.221847, 17.447119], [1.670656, 5.242699, 18.428115], [4.826948, 8.219607, 0.946162], [3.248937, 6.255159, 2.011888], [3.161383, 9.239347, 2.859312], [5.119509, 7.314312, 4.111171], [3.544593, 5.278973, 13.336086], [3.95002, 8.213624, 12.145926], [2.271601, 6.222837, 11.232652], [5.428408, 9.237797, 10.238516], [3.844553, 7.217352, 9.231786], [2.26453, 5.238984, 8.254058], [5.41207, 8.219607, 7.276181], [3.856853, 6.239251, 6.220021], [3.687021, 9.165171, 5.520162], [4.711894, 3.249325, 14.521544], [6.394255, 1.247606, 15.420371], [6.386038, 4.254362, 16.444898], [4.821151, 2.252157, 17.417655], [3.245949, 0.269001, 18.398283], [6.403459, 3.254774, 0.967052], [4.82685, 1.311571, 1.869427], [4.724064, 4.242333, 2.909472], [6.71492, 2.198018, 4.07738], [5.119509, 0.282436, 13.334685], [5.527123, 3.249325, 12.147826], [3.844762, 1.247606, 11.249], [7.005981, 4.25478, 10.217826], [5.417866, 2.252157, 9.251716], [3.83336, 0.267559, 8.294918], [7.003275, 3.258251, 7.247815], [5.412167, 1.311571, 6.352915], [5.514953, 4.242333, 5.312871], [6.288997, 8.213624, 14.523444], [7.967416, 6.222837, 15.436718], [7.967513, 9.237757, 16.415948], [6.394464, 7.217352, 17.437584], [4.820009, 5.250508, 18.427701], [8.021805, 8.195038, 0.899023], [6.382164, 6.239251, 2.002322], [6.551996, 9.165171, 2.702181], [8.287355, 7.217076, 4.111616], [6.694424, 5.278973, 13.333284], [7.101024, 8.217405, 12.139511], [5.422976, 6.222647, 11.22762], [8.577658, 9.235805, 10.233325], [6.996546, 7.221847, 9.222251], [5.419008, 5.250508, 8.241669], [8.555987, 8.217659, 7.256989], [6.99008, 6.255159, 6.210455], [7.077634, 9.239347, 5.363031], [7.866301, 3.24464, 14.521594], [0.091496, 1.249588, 15.429997], [0.083882, 4.255354, 16.447478], [7.973945, 2.249091, 17.429615], [6.405657, 0.267559, 18.374452], [0.096167, 3.251545, 0.97777], [8.012437, 1.298689, 1.943598], [7.881306, 4.274175, 2.902322], [0.392859, 2.20705, 4.111171], [8.272285, 0.287806, 13.331856], [8.675425, 3.243536, 12.140518], [6.996544, 1.246585, 11.245356], [0.701835, 4.255354, 10.221892], [8.568004, 2.248439, 9.229333], [6.993068, 0.269001, 8.271088], [0.68955, 3.251545, 7.244572], [8.545412, 1.26943, 6.247221], [8.664205, 4.249855, 5.305283], [-0.009413, 8.219476, 14.53081], [1.669449, 6.220987, 15.437882], [1.661359, 9.235805, 16.436045], [0.104412, 7.220857, 17.443341], [7.974488, 5.238984, 18.415312], [1.683031, 8.217659, 0.965353], [0.098516, 6.244879, 1.994284], [0.041253, 9.243542, 2.894313], [1.951662, 7.217076, 4.110726], [0.392859, 5.271701, 13.334685], [0.79513, 8.219476, 12.13856], [8.569568, 6.220987, 11.231489], [2.271504, 9.237757, 10.253422], [0.681305, 7.220857, 9.226029], [8.568361, 5.242699, 8.241255], [2.217212, 8.195038, 7.323319], [0.687201, 6.244879, 6.228058], [0.744464, 9.243542, 5.328029], [5.119509, 0.208753, 4.111171]]}}, {"cell": "clean Σ5(210) tilt boundary", "k_mesh": [4, 5, 2], "energy_eV": -417259.3642981963, "stress_GPa": [[2.1112, -0.0, -0.0], [-0.0, 2.8849, 0.6803], [-0.0, 0.6803, 0.0646]], "total_site_moment_bohr_magnetons": 0.0, "start_made_by": "relaxation in the learned potential PET-OMat", "start_angstrom": {"symbols": ["Mo", "Mo", "Mo", "Mo", "Mo", "Mo", "Mo", "Mo", "Mo", "Mo", "Mo", "Mo", "Mo", "Mo", "Mo", "Mo", "Mo", "Mo", "Mo", "Mo", "Mo", "Mo", "Mo", "Mo", "Mo", "Mo", "Mo", "Mo", "Mo", "Mo", "Mo", "Mo", "Mo", "Mo", "Mo", "Mo", "Mo", "Mo", "Mo", "Mo", "Mo", "Mo", "Mo", "Mo", "Mo", "Mo", "Mo", "Mo", "Mo", "Mo", "Mo", "Mo", "Mo", "Mo", "Mo", "Mo", "Mo", "Mo", "Mo", "Mo", "Mo", "Mo", "Mo", "Mo", "Mo", "Mo", "Mo", "Mo", "Mo", "Mo", "Mo", "Mo", "Mo", "Mo", "Mo", "Mo", "Mo", "Mo", "Mo", "Mo", "Mo", "Mo", "Mo", "Mo"], "cell": [[9.4533, 0.0, 0.0], [0.0, 7.046074, -0.0], [0.0, -3.053299, 20.233088]], "positions": [[2.997783, 3.640136, 15.778866], [1.420515, 1.489416, 16.31053], [2.972782, -0.55738, 17.06934], [1.408091, 4.330616, 17.81642], [2.986838, 2.212335, 18.487894], [1.411616, 0.116367, 19.184777], [2.984653, -1.9943, 19.892651], [1.409103, 5.977842, 0.371061], [2.987166, 3.867176, 1.078935], [1.411288, 1.771207, 1.775817], [2.983641, -0.347074, 2.447291], [1.397232, 4.540922, 3.194372], [2.996065, 2.494126, 3.953182], [1.422233, 0.343406, 4.484846], [1.345103, -1.209489, 15.034734], [1.476311, 3.193314, 13.77445], [9.368434, 0.974636, 13.608447], [1.586668, -1.137845, 12.573951], [9.403434, 3.758377, 11.776877], [1.529087, 1.619054, 11.233586], [9.423526, -0.430827, 10.546249], [1.545776, 4.414369, 9.717463], [9.406837, 2.364488, 9.030125], [1.525684, 0.225165, 8.486834], [0.011118, 5.121387, 7.689761], [1.490684, 3.008906, 6.655264], [9.354061, 0.790228, 6.489261], [2.920653, 5.193031, 5.228978], [6.148883, 3.640136, 15.778866], [4.571615, 1.489416, 16.31053], [6.123882, -0.55738, 17.06934], [4.559191, 4.330616, 17.81642], [6.137938, 2.212335, 18.487894], [4.562716, 0.116367, 19.184777], [6.135753, -1.9943, 19.892651], [4.560203, 5.977842, 0.371061], [6.138266, 3.867176, 1.078935], [4.562388, 1.771207, 1.775817], [6.134741, -0.347074, 2.447291], [4.548332, 4.540922, 3.194372], [6.147165, 2.494126, 3.953182], [4.573333, 0.343406, 4.484846], [4.496203, -1.209489, 15.034734], [4.627411, 3.193314, 13.77445], [3.066234, 0.974636, 13.608447], [4.737768, -1.137845, 12.573951], [3.101234, 3.758377, 11.776877], [4.680187, 1.619054, 11.233586], [3.121326, -0.430827, 10.546249], [4.696876, 4.414369, 9.717463], [3.104637, 2.364488, 9.030125], [4.676784, 0.225165, 8.486834], [3.162218, 5.121387, 7.689761], [4.641784, 3.008906, 6.655264], [3.051861, 0.790228, 6.489261], [6.071753, 5.193031, 5.228978], [9.299983, 3.640136, 15.778866], [7.722715, 1.489416, 16.31053], [9.274982, -0.55738, 17.06934], [7.710291, 4.330616, 17.81642], [9.289038, 2.212335, 18.487894], [7.713816, 0.116367, 19.184777], [9.286853, -1.9943, 19.892651], [7.711303, 5.977842, 0.371061], [9.289366, 3.867176, 1.078935], [7.713488, 1.771207, 1.775817], [9.285841, -0.347074, 2.447291], [7.699432, 4.540922, 3.194372], [9.298265, 2.494126, 3.953182], [7.724433, 0.343406, 4.484846], [7.647303, -1.209489, 15.034734], [7.778511, 3.193314, 13.77445], [6.217334, 0.974636, 13.608447], [7.888868, -1.137845, 12.573951], [6.252334, 3.758377, 11.776877], [7.831287, 1.619054, 11.233586], [6.272426, -0.430827, 10.546249], [7.847976, 4.414369, 9.717463], [6.255737, 2.364488, 9.030125], [7.827884, 0.225165, 8.486834], [6.313318, 5.121387, 7.689761], [7.792884, 3.008906, 6.655264], [6.202961, 0.790228, 6.489261], [9.222853, 5.193031, 5.228978]]}, "relaxed_by_dft_angstrom": {"symbols": ["Mo", "Mo", "Mo", "Mo", "Mo", "Mo", "Mo", "Mo", "Mo", "Mo", "Mo", "Mo", "Mo", "Mo", "Mo", "Mo", "Mo", "Mo", "Mo", "Mo", "Mo", "Mo", "Mo", "Mo", "Mo", "Mo", "Mo", "Mo", "Mo", "Mo", "Mo", "Mo", "Mo", "Mo", "Mo", "Mo", "Mo", "Mo", "Mo", "Mo", "Mo", "Mo", "Mo", "Mo", "Mo", "Mo", "Mo", "Mo", "Mo", "Mo", "Mo", "Mo", "Mo", "Mo", "Mo", "Mo", "Mo", "Mo", "Mo", "Mo", "Mo", "Mo", "Mo", "Mo", "Mo", "Mo", "Mo", "Mo", "Mo", "Mo", "Mo", "Mo", "Mo", "Mo", "Mo", "Mo", "Mo", "Mo", "Mo", "Mo", "Mo", "Mo", "Mo", "Mo"], "cell": [[9.4533, 0.0, 0.0], [0.0, 7.046074, 0.0], [0.0, -3.053299, 20.233088]], "positions": [[2.954539, 3.603822, 15.80185], [1.395892, 1.450351, 16.31299], [2.915157, -0.58458, 17.067866], [1.364966, 4.325785, 17.814678], [2.950247, 2.198098, 18.488725], [1.375812, 0.106427, 19.184645], [2.944017, -1.994581, 19.902513], [1.368467, 5.978123, 0.361198], [2.951362, 3.877115, 1.079066], [1.374697, 1.785444, 1.774987], [2.940516, -0.342243, 2.449033], [1.339607, 4.568123, 3.195846], [2.971442, 2.533191, 3.950722], [1.378989, 0.37972, 4.461862], [1.226199, -1.214053, 15.004457], [1.498674, 3.257589, 13.785637], [9.393061, 1.011698, 13.588055], [1.709827, -1.13447, 12.574357], [9.481789, 3.753177, 11.771745], [1.596245, 1.622353, 11.228971], [9.508416, -0.436899, 10.548384], [1.630666, 4.420441, 9.715327], [9.473995, 2.361189, 9.034741], [1.604039, 0.230365, 8.491966], [0.134277, 5.118012, 7.689355], [1.515311, 2.971844, 6.675657], [9.376424, 0.725953, 6.478075], [2.801749, 5.197595, 5.259254], [6.105639, 3.603822, 15.80185], [4.546992, 1.450351, 16.31299], [6.066257, -0.58458, 17.067866], [4.516066, 4.325785, 17.814678], [6.101347, 2.198098, 18.488725], [4.526912, 0.106427, 19.184645], [6.095117, -1.994581, 19.902513], [4.519567, 5.978123, 0.361198], [6.102462, 3.877115, 1.079066], [4.525797, 1.785444, 1.774987], [6.091616, -0.342243, 2.449033], [4.490707, 4.568123, 3.195846], [6.122542, 2.533191, 3.950722], [4.530089, 0.37972, 4.461862], [4.377299, -1.214053, 15.004457], [4.649774, 3.257589, 13.785637], [3.090861, 1.011698, 13.588055], [4.860927, -1.13447, 12.574357], [3.179589, 3.753177, 11.771745], [4.747345, 1.622353, 11.228971], [3.206216, -0.436899, 10.548384], [4.781766, 4.420441, 9.715327], [3.171795, 2.361189, 9.034741], [4.755139, 0.230365, 8.491966], [3.285377, 5.118012, 7.689355], [4.666411, 2.971844, 6.675657], [3.074224, 0.725953, 6.478075], [5.952849, 5.197595, 5.259254], [9.256739, 3.603822, 15.80185], [7.698092, 1.450351, 16.31299], [9.217357, -0.58458, 17.067866], [7.667166, 4.325785, 17.814678], [9.252447, 2.198098, 18.488725], [7.678012, 0.106427, 19.184645], [9.246217, -1.994581, 19.902513], [7.670667, 5.978123, 0.361198], [9.253562, 3.877115, 1.079066], [7.676897, 1.785444, 1.774987], [9.242716, -0.342243, 2.449033], [7.641807, 4.568123, 3.195846], [9.273642, 2.533191, 3.950722], [7.681189, 0.37972, 4.461862], [7.528399, -1.214053, 15.004457], [7.800874, 3.257589, 13.785637], [6.241961, 1.011698, 13.588055], [8.012027, -1.13447, 12.574357], [6.330689, 3.753177, 11.771745], [7.898445, 1.622353, 11.228971], [6.357316, -0.436899, 10.548384], [7.932866, 4.420441, 9.715327], [6.322895, 2.361189, 9.034741], [7.906239, 0.230365, 8.491966], [6.436477, 5.118012, 7.689355], [7.817511, 2.971844, 6.675657], [6.225324, 0.725953, 6.478075], [9.103949, 5.197595, 5.259254]]}}, {"cell": "Σ5(210) tilt boundary with one Mn", "site": "in place of one Mo, 0.1 Å from site 1, 12 neighbours at 2.49–3.16 Å and the next at 4.13, +3.0 µB", "energy_from_the_grain_eV": -0.628, "dft_version": "0.2.0", "k_mesh": [4, 5, 2], "energy_eV": -416196.0328813485, "stress_GPa": [[2.5565, 0.0655, -0.2586], [0.0655, 3.2349, 0.2959], [-0.2586, 0.2959, 1.0483]], "total_site_moment_bohr_magnetons": 2.59, "start_made_by": "relaxation in the learned potential PET-OMat", "start_angstrom": {"symbols": ["Mo", "Mo", "Mo", "Mo", "Mo", "Mo", "Mo", "Mo", "Mo", "Mo", "Mo", "Mo", "Mo", "Mo", "Mo", "Mo", "Mo", "Mo", "Mo", "Mo", "Mo", "Mo", "Mo", "Mo", "Mo", "Mo", "Mn", "Mo", "Mo", "Mo", "Mo", "Mo", "Mo", "Mo", "Mo", "Mo", "Mo", "Mo", "Mo", "Mo", "Mo", "Mo", "Mo", "Mo", "Mo", "Mo", "Mo", "Mo", "Mo", "Mo", "Mo", "Mo", "Mo", "Mo", "Mo", "Mo", "Mo", "Mo", "Mo", "Mo", "Mo", "Mo", "Mo", "Mo", "Mo", "Mo", "Mo", "Mo", "Mo", "Mo", "Mo", "Mo", "Mo", "Mo", "Mo", "Mo", "Mo", "Mo", "Mo", "Mo", "Mo", "Mo", "Mo", "Mo"], "cell": [[9.4533, 0.0, 0.0], [0.0, 7.046074, 0.0], [0.0, -3.053299, 20.233088]], "positions": [[2.946877, 3.577525, 15.819363], [1.387367, 1.421941, 16.322009], [2.893312, -0.619954, 17.089206], [1.347643, 4.294854, 17.83499], [2.932339, 2.163765, 18.506915], [1.357024, 0.07172, 19.210031], [2.922179, -2.031302, 19.929613], [1.345282, 5.941457, 0.393281], [2.927167, 3.841971, 1.102377], [1.349986, 1.741683, 1.820248], [2.908262, -0.378132, 2.482259], [1.30657, 4.536331, 3.240475], [2.935998, 2.492038, 3.96631], [1.324637, 0.347609, 4.573201], [1.18429, -1.213163, 14.998361], [1.516866, 3.282713, 13.784986], [9.419887, 1.036805, 13.550996], [1.758288, -1.098097, 12.570886], [9.519158, 3.787538, 11.757863], [1.632421, 1.659621, 11.203147], [9.551796, -0.386207, 10.515854], [1.677062, 4.464797, 9.70348], [9.50749, 2.409608, 8.96949], [1.618625, 0.293488, 8.439052], [0.21857, 5.197608, 7.702167], [1.490888, 2.978874, 6.636584], [9.383158, 0.846097, 6.479124], [2.755734, 5.188093, 5.28195], [6.10045, 3.577992, 15.819429], [4.53892, 1.422055, 16.318818], [6.046241, -0.619857, 17.08684], [4.499819, 4.294741, 17.832493], [6.085525, 2.162607, 18.505362], [4.50949, 0.074018, 19.204181], [6.075056, -2.03298, 19.925142], [4.496263, 5.941245, 0.388605], [6.080477, 3.840817, 1.10125], [4.501099, 1.745275, 1.795877], [6.069765, -0.380481, 2.477237], [4.460502, 4.528639, 3.220299], [6.10581, 2.490537, 3.955992], [4.51008, 0.339792, 4.484962], [4.334597, -1.212327, 14.997853], [4.671094, 3.284413, 13.788193], [3.116432, 1.037958, 13.573959], [4.918358, -1.10065, 12.570102], [3.217016, 3.789055, 11.771901], [4.787965, 1.656114, 11.223731], [3.248775, -0.399427, 10.539949], [4.834579, 4.457584, 9.715035], [3.202539, 2.40164, 9.030008], [4.79217, 0.267789, 8.492928], [3.350179, 5.169511, 7.703691], [4.673483, 3.031012, 6.712922], [3.091716, 0.785541, 6.485826], [5.8985, 5.192806, 5.283956], [9.250044, 3.577258, 15.820368], [7.690331, 1.421696, 16.322574], [9.19579, -0.620536, 17.08932], [7.651738, 4.295116, 17.834427], [9.235568, 2.161919, 18.510025], [7.66124, 0.071045, 19.209333], [9.226504, -2.033824, 19.93123], [7.650605, 5.940514, 0.391372], [9.230727, 3.840845, 1.115118], [7.654773, 1.741005, 1.812405], [9.218679, -0.368697, 2.50336], [7.61538, 4.529798, 3.245467], [9.254177, 2.489463, 4.0023], [7.684744, 0.343753, 4.542068], [7.486937, -1.213989, 14.993738], [7.824439, 3.278805, 13.782972], [6.271747, 1.036695, 13.563806], [8.06661, -1.099427, 12.562489], [6.370529, 3.786753, 11.767276], [7.94213, 1.660506, 11.189916], [6.410506, -0.396907, 10.531251], [7.987458, 4.470407, 9.698674], [6.375914, 2.402826, 9.014694], [7.976316, 0.292966, 8.401794], [6.514381, 5.171871, 7.696514], [7.829575, 2.995856, 6.353088], [6.218667, 0.791241, 6.480625], [9.049971, 5.212768, 5.300791]]}, "relaxed_by_dft_angstrom": {"symbols": ["Mo", "Mo", "Mo", "Mo", "Mo", "Mo", "Mo", "Mo", "Mo", "Mo", "Mo", "Mo", "Mo", "Mo", "Mo", "Mo", "Mo", "Mo", "Mo", "Mo", "Mo", "Mo", "Mo", "Mo", "Mo", "Mo", "Mn", "Mo", "Mo", "Mo", "Mo", "Mo", "Mo", "Mo", "Mo", "Mo", "Mo", "Mo", "Mo", "Mo", "Mo", "Mo", "Mo", "Mo", "Mo", "Mo", "Mo", "Mo", "Mo", "Mo", "Mo", "Mo", "Mo", "Mo", "Mo", "Mo", "Mo", "Mo", "Mo", "Mo", "Mo", "Mo", "Mo", "Mo", "Mo", "Mo", "Mo", "Mo", "Mo", "Mo", "Mo", "Mo", "Mo", "Mo", "Mo", "Mo", "Mo", "Mo", "Mo", "Mo", "Mo", "Mo", "Mo", "Mo"], "cell": [[9.4533, 0.0, 0.0], [0.0, 7.046074, 0.0], [0.0, -3.053299, 20.233088]], "positions": [[2.95522, 3.562066, 15.827255], [1.390283, 1.408513, 16.315432], [2.893032, -0.62898, 17.089486], [1.348015, 4.282614, 17.836879], [2.93009, 2.15042, 18.508308], [1.353549, 0.060003, 19.202362], [2.915878, -2.045816, 19.924265], [1.341466, 5.92542, 0.391782], [2.919313, 3.825581, 1.099111], [1.342201, 1.724003, 1.804295], [2.907149, -0.392673, 2.480126], [1.312229, 4.50296, 3.238699], [2.928177, 2.463657, 3.949574], [1.352035, 0.309878, 4.535525], [1.199602, -1.234788, 14.998897], [1.532523, 3.276028, 13.791223], [9.418344, 1.04132, 13.550833], [1.732824, -1.079596, 12.568507], [9.523172, 3.808476, 11.763125], [1.640428, 1.682177, 11.217041], [9.550219, -0.368469, 10.526265], [1.68347, 4.476628, 9.712204], [9.51593, 2.427411, 8.965025], [1.642806, 0.307529, 8.479933], [0.209139, 5.232478, 7.698357], [1.51532, 3.075013, 6.624671], [9.373137, 0.868763, 6.491239], [2.776551, 5.179397, 5.27584], [6.109884, 3.563749, 15.828222], [4.542674, 1.40806, 16.317348], [6.046863, -0.62949, 17.087081], [4.500286, 4.28372, 17.834398], [6.081168, 2.14987, 18.507707], [4.504955, 0.060688, 19.199008], [6.06852, -2.047696, 19.923081], [4.492551, 5.924005, 0.384527], [6.071643, 3.824717, 1.098621], [4.493686, 1.729106, 1.792245], [6.063693, -0.395164, 2.479611], [4.468214, 4.505864, 3.224462], [6.089078, 2.46254, 3.94855], [4.503401, 0.312922, 4.497004], [4.351561, -1.237946, 14.998088], [4.690129, 3.274924, 13.795127], [3.116705, 1.035782, 13.562791], [4.893862, -1.082196, 12.578278], [3.221592, 3.819671, 11.785406], [4.795282, 1.681614, 11.229148], [3.248056, -0.378015, 10.541675], [4.836211, 4.47619, 9.719781], [3.212737, 2.434358, 9.040455], [4.792386, 0.29382, 8.49845], [3.352636, 5.204571, 7.707438], [4.680413, 3.064039, 6.69922], [3.07946, 0.839186, 6.49489], [5.917277, 5.187085, 5.273514], [9.258066, 3.565894, 15.827596], [7.69485, 1.408689, 16.320085], [9.19573, -0.628745, 17.085877], [7.652437, 4.283734, 17.838067], [9.231727, 2.148445, 18.513349], [7.656945, 0.058464, 19.206114], [9.220741, -2.04619, 19.923828], [7.646697, 5.924746, 0.391194], [9.222409, 3.819585, 1.117508], [7.645141, 1.722074, 1.80127], [9.216614, -0.3865, 2.493054], [7.621934, 4.500298, 3.236216], [9.240031, 2.444137, 4.007939], [7.659139, 0.304209, 4.516087], [7.500059, -1.234646, 14.994965], [7.842496, 3.271278, 13.791638], [6.273359, 1.039275, 13.554117], [8.041194, -1.086228, 12.558824], [6.376087, 3.816078, 11.779324], [7.94795, 1.683962, 11.207053], [6.404048, -0.376012, 10.534427], [7.988031, 4.478405, 9.69789], [6.372191, 2.427546, 9.024388], [7.949343, 0.309313, 8.457854], [6.505774, 5.200888, 7.692537], [7.7959, 3.076863, 6.303943], [6.216626, 0.823323, 6.491057], [9.078708, 5.219555, 5.279168]]}}, {"cell": "Σ5(210) tilt boundary with one Mn", "site": "in place of one Mo, 0.1 Å from site 4, 12 neighbours at 2.49–3.20 Å and the next at 3.75, +3.3 µB", "energy_from_the_grain_eV": -0.431, "dft_version": "0.2.0", "k_mesh": [4, 5, 2], "energy_eV": -416195.8484485553, "stress_GPa": [[2.3855, 0.0198, 0.1676], [0.0198, 3.0682, 0.0902], [0.1676, 0.0902, -0.0134]], "total_site_moment_bohr_magnetons": 2.79, "start_made_by": "relaxation in the learned potential PET-OMat", "start_angstrom": {"symbols": ["Mo", "Mo", "Mo", "Mo", "Mo", "Mo", "Mo", "Mo", "Mo", "Mo", "Mo", "Mo", "Mo", "Mo", "Mo", "Mo", "Mo", "Mo", "Mo", "Mo", "Mo", "Mo", "Mo", "Mo", "Mn", "Mo", "Mo", "Mo", "Mo", "Mo", "Mo", "Mo", "Mo", "Mo", "Mo", "Mo", "Mo", "Mo", "Mo", "Mo", "Mo", "Mo", "Mo", "Mo", "Mo", "Mo", "Mo", "Mo", "Mo", "Mo", "Mo", "Mo", "Mo", "Mo", "Mo", "Mo", "Mo", "Mo", "Mo", "Mo", "Mo", "Mo", "Mo", "Mo", "Mo", "Mo", "Mo", "Mo", "Mo", "Mo", "Mo", "Mo", "Mo", "Mo", "Mo", "Mo", "Mo", "Mo", "Mo", "Mo", "Mo", "Mo", "Mo", "Mo"], "cell": [[9.4533, 0.0, 0.0], [0.0, 7.046074, 0.0], [0.0, -3.053299, 20.233088]], "positions": [[2.988848, 3.578827, 15.81358], [1.432746, 1.426534, 16.318901], [2.974886, -0.615125, 17.086207], [1.413769, 4.294572, 17.832005], [2.995229, 2.166682, 18.503687], [1.41973, 0.075156, 19.205115], [2.991905, -2.0268, 19.919772], [1.414628, 5.940957, 0.389356], [2.991814, 3.846295, 1.098628], [1.419193, 1.749782, 1.800752], [2.986227, -0.371573, 2.465626], [1.388379, 4.533903, 3.262569], [3.00445, 2.499888, 3.953092], [1.411419, 0.328396, 4.501737], [1.336281, -1.218733, 15.0131], [1.479529, 3.284397, 13.78251], [9.360389, 1.034193, 13.550941], [1.581372, -1.10236, 12.566176], [9.414081, 3.78624, 11.759791], [1.522412, 1.662513, 11.205659], [9.420614, -0.395195, 10.541364], [1.523895, 4.457072, 9.689277], [9.402857, 2.428369, 8.982394], [1.523027, 0.254797, 8.480049], [0.005617, 5.214227, 7.859757], [1.472639, 3.038801, 6.381181], [9.358093, 0.74807, 6.495154], [2.958419, 5.206785, 5.248492], [6.142745, 3.578827, 15.81358], [4.584473, 1.426811, 16.314062], [6.127945, -0.615125, 17.086207], [4.565924, 4.295069, 17.826917], [6.149722, 2.166682, 18.503687], [4.573267, 0.07626, 19.194346], [6.144928, -2.0268, 19.919772], [4.568417, 5.944555, 0.375447], [6.15472, 3.846295, 1.098628], [4.572476, 1.750367, 1.78374], [6.14562, -0.371573, 2.465626], [4.551416, 4.538122, 3.192486], [6.164496, 2.499888, 3.953092], [4.565797, 0.363589, 4.482233], [4.490073, -1.221345, 15.013736], [4.631443, 3.284529, 13.781597], [3.057701, 1.032597, 13.564052], [4.732267, -1.099964, 12.569936], [3.113691, 3.786068, 11.770214], [4.676207, 1.655476, 11.217948], [3.114954, -0.402882, 10.535383], [4.693964, 4.454221, 9.703846], [3.100717, 2.404614, 9.024532], [4.687431, 0.247429, 8.481633], [3.100512, 5.164376, 7.694692], [4.633739, 3.043881, 6.754139], [3.055643, 0.787942, 6.487877], [6.021727, 5.206785, 5.248492], [9.292447, 3.577776, 15.813918], [7.736199, 1.426534, 16.318901], [9.278066, -0.618042, 17.091284], [7.718078, 4.294572, 17.832005], [9.299126, 2.164592, 18.506028], [7.726803, 0.075156, 19.205115], [9.295067, -2.033864, 19.930852], [7.722205, 5.940957, 0.389356], [9.299917, 3.844253, 1.114981], [7.725758, 1.749782, 1.800752], [9.292574, -0.388361, 2.508283], [7.714453, 4.533903, 3.262569], [9.311123, 2.510846, 3.979193], [7.720174, 0.328396, 4.501737], [7.643864, -1.218733, 15.0131], [7.783357, 3.284397, 13.78251], [6.209776, 1.032597, 13.564052], [7.883162, -1.10236, 12.566176], [6.261171, 3.786068, 11.770214], [7.830002, 1.662513, 11.205659], [6.272973, -0.402882, 10.535383], [7.864032, 4.457072, 9.689277], [6.251697, 2.404614, 9.024532], [7.851835, 0.254797, 8.480049], [6.364022, 5.164376, 7.694692], [7.794839, 3.038801, 6.381181], [6.207243, 0.787942, 6.487877], [9.216723, 5.175364, 5.543351]]}, "relaxed_by_dft_angstrom": {"symbols": ["Mo", "Mo", "Mo", "Mo", "Mo", "Mo", "Mo", "Mo", "Mo", "Mo", "Mo", "Mo", "Mo", "Mo", "Mo", "Mo", "Mo", "Mo", "Mo", "Mo", "Mo", "Mo", "Mo", "Mo", "Mn", "Mo", "Mo", "Mo", "Mo", "Mo", "Mo", "Mo", "Mo", "Mo", "Mo", "Mo", "Mo", "Mo", "Mo", "Mo", "Mo", "Mo", "Mo", "Mo", "Mo", "Mo", "Mo", "Mo", "Mo", "Mo", "Mo", "Mo", "Mo", "Mo", "Mo", "Mo", "Mo", "Mo", "Mo", "Mo", "Mo", "Mo", "Mo", "Mo", "Mo", "Mo", "Mo", "Mo", "Mo", "Mo", "Mo", "Mo", "Mo", "Mo", "Mo", "Mo", "Mo", "Mo", "Mo", "Mo", "Mo", "Mo", "Mo", "Mo"], "cell": [[9.4533, 0.0, 0.0], [0.0, 7.046074, 0.0], [0.0, -3.053299, 20.233088]], "positions": [[2.960691, 3.548892, 15.831785], [1.405506, 1.394189, 16.315566], [2.905595, -0.650574, 17.094578], [1.365348, 4.264095, 17.840495], [2.950971, 2.128357, 18.502263], [1.378263, 0.037252, 19.199628], [2.945134, -2.069655, 19.917331], [1.370155, 5.899826, 0.383546], [2.94761, 3.800273, 1.092995], [1.37215, 1.694274, 1.78971], [2.946449, -0.415541, 2.465574], [1.357925, 4.481219, 3.227379], [2.956358, 2.429301, 3.93728], [1.383371, 0.263925, 4.516716], [1.198271, -1.230823, 15.005793], [1.521228, 3.303773, 13.803882], [9.400555, 1.062754, 13.528839], [1.69917, -1.045436, 12.581261], [9.487822, 3.856046, 11.794292], [1.601057, 1.721264, 11.228284], [9.51307, -0.354491, 10.527189], [1.642408, 4.515756, 9.741034], [9.47887, 2.506175, 9.022696], [1.594423, 0.334846, 8.497315], [0.079439, 5.212642, 7.742082], [1.485559, 3.06755, 6.234737], [9.383413, 0.838253, 6.514525], [2.883714, 5.166006, 5.24928], [6.11318, 3.556561, 15.828773], [4.554333, 1.394907, 16.309889], [6.057177, -0.648688, 17.092387], [4.516141, 4.264373, 17.836662], [6.103647, 2.129692, 18.499963], [4.530358, 0.040633, 19.193589], [6.092919, -2.071658, 19.9195], [4.523582, 5.898696, 0.380257], [6.100816, 3.799173, 1.090709], [4.527535, 1.70225, 1.784854], [6.101498, -0.420908, 2.473706], [4.516251, 4.483836, 3.214043], [6.119256, 2.427088, 3.938871], [4.532575, 0.291973, 4.501947], [4.348279, -1.228384, 15.009748], [4.66927, 3.29908, 13.80791], [3.094558, 1.065271, 13.569648], [4.858773, -1.046782, 12.589387], [3.187334, 3.851322, 11.791445], [4.756257, 1.717584, 11.233918], [3.209519, -0.336441, 10.562464], [4.786593, 4.522841, 9.737319], [3.167633, 2.470657, 9.036032], [4.754156, 0.316566, 8.511218], [3.280039, 5.240669, 7.733024], [4.656464, 3.100609, 6.794287], [3.069337, 0.854458, 6.503092], [5.979328, 5.161849, 5.272017], [9.265274, 3.546654, 15.83494], [7.70478, 1.396849, 16.313657], [9.210992, -0.648098, 17.097444], [7.668022, 4.265053, 17.83966], [9.252928, 2.127087, 18.507367], [7.679885, 0.038504, 19.201482], [9.244869, -2.074105, 19.9162], [7.673639, 5.8993, 0.386414], [9.250371, 3.79692, 1.098989], [7.676542, 1.695312, 1.79281], [9.247966, -0.421136, 2.479245], [7.67192, 4.478508, 3.234658], [9.269455, 2.420486, 3.936071], [7.690593, 0.258081, 4.51822], [7.519873, -1.22351, 15.008084], [7.821798, 3.315729, 13.807392], [6.24758, 1.07222, 13.577776], [8.001929, -1.044936, 12.578221], [6.339806, 3.850066, 11.791345], [7.914152, 1.726825, 11.237462], [6.356684, -0.335425, 10.560256], [7.933083, 4.52008, 9.756349], [6.320644, 2.469397, 9.034119], [7.901972, 0.351617, 8.514005], [6.461031, 5.236067, 7.720563], [7.759335, 3.070909, 6.232058], [6.203246, 0.815222, 6.499061], [9.171447, 5.173381, 5.281233]]}}, {"cell": "Σ5(210) tilt boundary with one Mn", "site": "in place of one Mo, 0.1 Å from site 3, 12 neighbours at 2.50–3.23 Å and the next at 3.75, +3.3 µB", "energy_from_the_grain_eV": -0.393, "dft_version": "0.2.0", "k_mesh": [4, 5, 2], "energy_eV": -416195.80977808504, "stress_GPa": [[2.338, 0.0463, 0.1859], [0.0463, 3.1892, 0.5877], [0.1859, 0.5877, 0.3553]], "total_site_moment_bohr_magnetons": 2.91, "start_made_by": "relaxation in the learned potential PET-OMat", "start_angstrom": {"symbols": ["Mo", "Mo", "Mo", "Mo", "Mo", "Mo", "Mo", "Mo", "Mo", "Mo", "Mo", "Mo", "Mo", "Mo", "Mo", "Mo", "Mo", "Mo", "Mo", "Mo", "Mo", "Mo", "Mo", "Mo", "Mo", "Mo", "Mo", "Mo", "Mo", "Mo", "Mo", "Mo", "Mo", "Mo", "Mo", "Mo", "Mo", "Mo", "Mo", "Mo", "Mo", "Mo", "Mo", "Mo", "Mo", "Mo", "Mo", "Mo", "Mo", "Mo", "Mo", "Mo", "Mo", "Mo", "Mo", "Mn", "Mo", "Mo", "Mo", "Mo", "Mo", "Mo", "Mo", "Mo", "Mo", "Mo", "Mo", "Mo", "Mo", "Mo", "Mo", "Mo", "Mo", "Mo", "Mo", "Mo", "Mo", "Mo", "Mo", "Mo", "Mo", "Mo", "Mo", "Mo"], "cell": [[9.4533, 0.0, 0.0], [0.0, 7.046074, 0.0], [0.0, -3.053299, 20.233088]], "positions": [[2.99096, 3.576921, 15.818477], [1.433373, 1.426566, 16.323228], [2.977278, -0.618565, 17.095663], [1.414824, 4.292285, 17.838503], [2.997247, 2.163635, 18.507767], [1.422167, 0.072678, 19.211929], [2.993337, -2.033684, 19.929566], [1.417317, 5.936527, 0.395462], [2.994949, 3.840067, 1.103212], [1.421376, 1.743071, 1.804284], [2.99286, -0.38252, 2.480539], [1.400316, 4.523125, 3.255489], [3.005276, 2.497921, 3.961599], [1.414697, 0.320801, 4.498403], [1.338973, -1.213829, 15.025185], [1.480343, 3.297874, 13.791667], [9.358602, 1.044042, 13.570412], [1.581167, -1.091417, 12.585603], [9.406926, 3.795735, 11.768729], [1.525107, 1.665652, 11.231907], [9.417965, -0.390431, 10.548664], [1.542864, 4.465448, 9.735434], [9.397653, 2.411294, 9.025903], [1.536331, 0.290641, 8.497725], [0.038547, 5.17723, 7.730941], [1.482639, 3.02642, 6.676855], [9.358583, 0.78056, 6.481828], [2.991951, 5.197109, 5.288856], [6.141347, 3.578512, 15.818845], [4.584817, 1.426428, 16.322756], [6.126966, -0.617819, 17.090292], [4.566477, 4.293464, 17.837837], [6.148026, 2.162875, 18.508942], [4.573751, 0.072134, 19.210016], [6.143967, -2.031608, 19.928609], [4.568223, 5.937371, 0.393882], [6.148817, 3.841852, 1.113103], [4.5729, 1.747292, 1.809415], [6.141474, -0.376901, 2.479455], [4.5689, 4.527831, 3.252257], [6.160023, 2.517286, 3.990906], [4.582853, 0.323381, 4.500449], [4.483896, -1.215442, 15.014246], [4.635995, 3.297641, 13.78399], [3.059976, 1.044042, 13.570412], [4.741832, -1.092398, 12.567631], [3.119036, 3.795735, 11.768729], [4.680523, 1.66724, 11.211842], [3.121063, -0.390431, 10.548664], [4.707863, 4.462367, 9.676567], [3.105862, 2.411294, 9.025903], [4.688607, 0.267375, 8.482594], [3.123787, 5.17723, 7.730941], [4.649097, 3.017578, 6.566362], [3.055404, 0.78056, 6.481828], [6.065623, 5.230739, 5.143686], [9.291734, 3.576921, 15.818477], [7.735229, 1.426428, 16.322756], [9.276654, -0.618565, 17.095663], [7.716472, 4.293464, 17.837837], [9.298805, 2.163635, 18.507767], [7.723883, 0.072134, 19.210016], [9.294597, -2.033684, 19.929566], [7.719711, 5.937371, 0.393882], [9.302685, 3.840067, 1.103212], [7.723152, 1.747292, 1.809415], [9.290088, -0.38252, 2.480539], [7.685032, 4.527831, 3.252257], [9.31477, 2.497921, 3.961599], [7.699841, 0.323381, 4.500449], [7.647351, -1.215442, 15.014246], [7.777992, 3.297641, 13.78399], [6.209289, 1.036511, 13.544159], [7.873802, -1.092398, 12.567631], [6.262981, 3.790661, 11.754032], [7.822991, 1.66724, 11.211842], [6.269514, -0.406193, 10.508238], [7.831165, 4.462367, 9.676567], [6.251757, 2.425935, 8.990981], [7.837355, 0.267375, 8.482594], [6.307817, 5.150057, 7.453669], [7.769481, 3.017578, 6.566362], [6.206993, 0.733582, 6.47721], [9.139295, 5.197109, 5.288856]]}, "relaxed_by_dft_angstrom": {"symbols": ["Mo", "Mo", "Mo", "Mo", "Mo", "Mo", "Mo", "Mo", "Mo", "Mo", "Mo", "Mo", "Mo", "Mo", "Mo", "Mo", "Mo", "Mo", "Mo", "Mo", "Mo", "Mo", "Mo", "Mo", "Mo", "Mo", "Mo", "Mo", "Mo", "Mo", "Mo", "Mo", "Mo", "Mo", "Mo", "Mo", "Mo", "Mo", "Mo", "Mo", "Mo", "Mo", "Mo", "Mo", "Mo", "Mo", "Mo", "Mo", "Mo", "Mo", "Mo", "Mo", "Mo", "Mo", "Mo", "Mn", "Mo", "Mo", "Mo", "Mo", "Mo", "Mo", "Mo", "Mo", "Mo", "Mo", "Mo", "Mo", "Mo", "Mo", "Mo", "Mo", "Mo", "Mo", "Mo", "Mo", "Mo", "Mo", "Mo", "Mo", "Mo", "Mo", "Mo", "Mo"], "cell": [[9.4533, 0.0, 0.0], [0.0, 7.046074, 0.0], [0.0, -3.053299, 20.233088]], "positions": [[2.954645, 3.585996, 15.818617], [1.393585, 1.430254, 16.310299], [2.906759, -0.605117, 17.081843], [1.359169, 4.30457, 17.826158], [2.947098, 2.174984, 18.503085], [1.374193, 0.085225, 19.190263], [2.940219, -2.017709, 19.913657], [1.367434, 5.957721, 0.37439], [2.945726, 3.85111, 1.091672], [1.373089, 1.759016, 1.788517], [2.943688, -0.364596, 2.465225], [1.355124, 4.543968, 3.215434], [2.971136, 2.502888, 3.96149], [1.381264, 0.347157, 4.48107], [1.212568, -1.223279, 15.004678], [1.511375, 3.269346, 13.790614], [9.396938, 1.023484, 13.57685], [1.713088, -1.109998, 12.577165], [9.492121, 3.78276, 11.77795], [1.605628, 1.64875, 11.232851], [9.510595, -0.41073, 10.544061], [1.631495, 4.44766, 9.722815], [9.481177, 2.388115, 9.037043], [1.605914, 0.260637, 8.488453], [0.130709, 5.14673, 7.688051], [1.524816, 3.012342, 6.664162], [9.378001, 0.774882, 6.488702], [2.833915, 5.212478, 5.255519], [6.105462, 3.588076, 15.815167], [4.542746, 1.430363, 16.316545], [6.056587, -0.605271, 17.075946], [4.510078, 4.305809, 17.826867], [6.096031, 2.176243, 18.496857], [4.524097, 0.083755, 19.196182], [6.091162, -2.018345, 19.919185], [4.516585, 5.954747, 0.37402], [6.096772, 3.856448, 1.086641], [4.5243, 1.755005, 1.791752], [6.094304, -0.377364, 2.48343], [4.501754, 4.532748, 3.207437], [6.114041, 2.536117, 3.955886], [4.549848, 0.328945, 4.487876], [4.354132, -1.225383, 15.002476], [4.662846, 3.260428, 13.792927], [3.094791, 1.02669, 13.578472], [4.865238, -1.110253, 12.576717], [3.190304, 3.784233, 11.778562], [4.757935, 1.647167, 11.228191], [3.211456, -0.406351, 10.546766], [4.789349, 4.450089, 9.710554], [3.180547, 2.389937, 9.036519], [4.761312, 0.251961, 8.482838], [3.253135, 5.156292, 7.699559], [4.685709, 3.020949, 6.695764], [3.079591, 0.799971, 6.478449], [6.065761, 5.191545, 5.226799], [9.256806, 3.587192, 15.816787], [7.695001, 1.430353, 16.3155], [9.208337, -0.604178, 17.07842], [7.660492, 4.307371, 17.823536], [9.247727, 2.175112, 18.500338], [7.673767, 0.086092, 19.19272], [9.242285, -2.014073, 19.910236], [7.667121, 5.959056, 0.365961], [9.248982, 3.854157, 1.090207], [7.671458, 1.760248, 1.782229], [9.247432, -0.360255, 2.457158], [7.657418, 4.53853, 3.17506], [9.274741, 2.507355, 3.955856], [7.688832, 0.347716, 4.474014], [7.518172, -1.225832, 15.002701], [7.813995, 3.260866, 13.792493], [6.245832, 1.023184, 13.591113], [8.01361, -1.112404, 12.57316], [6.339458, 3.778033, 11.779098], [7.90918, 1.645264, 11.228338], [6.362751, -0.409994, 10.550139], [7.927865, 4.444834, 9.712312], [6.327698, 2.38657, 9.041261], [7.899918, 0.24437, 8.485917], [6.412217, 5.160375, 7.698871], [7.8276, 3.030457, 6.720049], [6.213079, 0.812027, 6.459871], [9.112055, 5.198865, 5.245432]]}}], "run_times": ["r²SCAN equation of state in the DFT code (1 atoms): 13 s on 16 vCPUs (Intel Xeon).", "vibrations with the learned potential PET-OMat (128 atoms): 84 s on 16 vCPUs (AMD EPYC).", "search for sites, and vibrations, with the learned potential PET-OMat, 4 runs (84 to 128 atoms): 127 to 595 s each on 16 vCPUs (AMD EPYC).", "r²SCAN relaxation, 3 runs (84 to 128 atoms): 46 to 412 s each on 16 vCPUs (AMD EPYC, Intel Xeon).", "r²SCAN relaxation, 11 runs (84 to 128 atoms): 144 to 2,523 s each on 60 vCPUs (AMD EPYC, Intel Xeon).", "search for the boundary's structure with the learned potential PET-OMat, 3 runs (84 to 108 atoms): 34 to 50 s each on 16 vCPUs (AMD EPYC)."]}